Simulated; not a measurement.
{"material": "Ru in W at 700 K", "family": "solutes at the grain boundaries of liners, plugs and other chip metals", "design": {"metal": "W", "solute": "Ru", "kelvin": 700}, "subject": "A solute's segregation to high-angle grain boundaries of a metal", "method": "The DFT code: r²SCAN with PAW at 420 eV and Gaussian smearing of 0.2 eV, extrapolated to none, with spin where the host is Co, and a starting spin on solutes that may keep one. One solute lies in a crystal of 96 to 128 atoms, or at one of three high-angle boundaries in a periodic bicrystal of 80 to 112. The learned potential PET-OMat (or PET-MAD, for Ti, and for O and F in Co, Mo and W) picks up to four sites at each, and DFT relaxes them. The boundaries' widths, the harmonic vibrations and the thermal expansion come from such a potential. White and Coghlan's isotherm combines the sites. Each energy is corrected, from DFT's stress, for the strain that the cell would release if the grain could swell or the boundary widen. The boundary's stiffness is the potential's.", "check_against_measurements": {"summary": "No usable free energy of one solute was found measured in any of these metals, so the checks are on others. On fourteen pairs in Cu, Ni, Al, Pt and Nb, the change between two solutes was 0.28 eV off, against 0.46 for predicting no change, and on ten in Fe it was 0.55 against 0.35, mostly since P and S were 1.1 and 0.7 eV too strong, with nearly every large change in the right direction. The measured values were about 0.6 of ours, so the error grows with the strength. Four pairs in hcp metals were checked, which is too few for a verdict. Ca and Y in Mg (−0.37 and −0.25 eV) were near the −0.32 and −0.27 that we derived from single boundaries' profiles (Mouhib 2024, whose own value from the peak is about −0.16, and Robson 2016). Co and Cr in Zr were too strong by 1.2 and 0.5 eV, against tracer diffusion's −0.07 and 0 (Corvalán Moya 2007), and the cause is unchecked. In an as-grown Ru film, which needn't be at equilibrium, one impurity that segregates in our calculation wasn't enriched at the boundaries (Wang and co-workers). Nothing checks the deepest site or the added volume, and the clean boundaries' energies, which the reports print, failed a check against hot metals, by threefold in W and Mo.", "properties": {"free energy of segregation to the boundaries": {"bar": "unchecked", "least_change_taken_as_resolved": "0.7 eV"}}, "failed": {"a clean boundary's energy": "an error in a change of 0.60 in the logarithm, against a bar of 0.30 and 0.50 for predicting no change"}}, "limits": "Three ordered boundaries stand for a polycrystal's. The sites fill independently, so solutes neither attract nor repel one another, beyond their own images 5 to 10 Å away. Whether the solute would dissolve or precipitate isn't tested. A site is set aside if the boundary rebuilds around it and stays so without the solute. In the small cell one grain can slide about 1 Å towards a solute. Such sites are kept, and their number is rough. A solute with no preference comes out near −0.05 eV, since the sites that are counted can make several monolayers. The boundaries in Ti, hcp Co and Au include twins or other boundaries of low energy, since some that are more general rebuild in the potential. r²SCAN in the DFT code gives hcp Co a fault of −75 mJ/m², against a measured 27 (Korner 1983), and magnetises Pd, which is held nonmagnetic here. The causes are unchecked. A solute with spin starts from one state in each cell, and no lower one is sought. In test cells of non-magnetic metals, of which only Cu's had a grain boundary, other starts lowered none by more than 0.13 eV, except Co in Au (0.7 eV). At the twist boundaries of Ti and hcp Co, the k-mesh lacks some of the cell's symmetry along its long axis, which the DFT code may warn of. The effect wasn't measured.", "values": [{"property": "volume that one dissolved atom adds", "value": -1.932, "unit": "Å³"}, {"property": "free energy of segregation to the boundaries", "value": -1.352, "unit": "eV"}, {"property": "segregation energy at the deepest site that was calculated", "value": -1.842, "unit": "eV"}], "free_energy_of_segregation_eV_by_kelvin": {"400": -1.419, "500": -1.397, "600": -1.375, "700": -1.352, "800": -1.33, "900": -1.308}, "report": "W is bcc here, with a = 3.169 Å and a bulk modulus of 320 GPa.\nIn the grain, Ru (in place of one W, 14 neighbours at 2.75–3.14 Å and the next at 4.48) changes the volume by -1.93 Å³, or -12% of one W atom's. The learned potential PET-OMat relaxed that cell, and r²SCAN relaxed it further.\nThe energy to move one Ru from the grain to each site, without vibrations, so that a negative one attracts it. The learned potential PET-OMat picked and first relaxed these sites, and r²SCAN in the DFT code relaxed them further wherever its forces asked for that. A site's number names a place in that clean boundary, and is the same for every solute in this metal. Its count can take in other sites that are nearly alike.\n  Σ3(111) tilt, clean 2.58 J/m² at 0 K:\n    -1.45 eV, counted as 11.5 sites/nm² (in place of one W, 0.1 Å from site 1, with like sites only 2.49 Å apart, 11 neighbours at 2.47–2.98 Å and the next at 4.21)\n    -0.96 eV, counted as 5.7 sites/nm² (in place of one W, 0.0 Å from site 3, 14 neighbours at 2.87–3.25 Å and the next at 4.48)\n    -0.76 eV, counted as 11.5 sites/nm² (in place of one W, 0.0 Å from site 2, 13 neighbours at 2.66–3.24 Å and the next at 3.97)\n  Σ5(310) tilt, clean 2.38 J/m² at 0 K:\n    -1.03 eV, counted as 12.6 sites/nm² (in place of one W, 0.1 Å from site 1, with like sites only 2.57 Å apart, 6 neighbours at 2.52–2.75 Å and the next at 3.06)\n    -0.67 eV, counted as 6.3 sites/nm² (in place of one W, 0.1 Å from site 2, 14 neighbours at 2.63–3.38 Å and the next at 4.18)\n    -0.65 eV, counted as 12.6 sites/nm² (in place of one W, 0.1 Å from site 3, 13 neighbours at 2.67–3.19 Å and the next at 4.16)\n  Σ5(210) tilt, clean 2.93 J/m² at 0 K:\n    -1.84 eV, counted as 4.5 sites/nm² (in place of one W, 0.2 Å from site 2, 12 neighbours at 2.53–3.20 Å and the next at 4.18)\n    -1.62 eV, counted as 4.5 sites/nm² (in place of one W, 0.1 Å from site 4, 12 neighbours at 2.49–3.20 Å and the next at 4.04)\n    -1.52 eV, counted as 4.5 sites/nm² (in place of one W, 0.1 Å from site 1, 12 neighbours at 2.48–3.19 Å and the next at 4.10)\n    Sites set aside, since the metal stayed rebuilt in the potential once the solute was gone: 2.\nTo the three boundaries together, at 700 K and a quarter of a monolayer, the free energy of segregation is -1.35 eV. It would be -1.50 without the vibrations and thermal expansion, which are the learned potential's, on the structures that it relaxed.", "cells": [{"cell": "clean grain", "k_mesh": [6, 6, 6], "energy_eV": -1330853.9643856292, "stress_GPa": [[0.0317, 0.0, -0.0], [0.0, 0.0317, 0.0], [-0.0, 0.0, 0.0317]], "total_site_moment_bohr_magnetons": 0.0, "start_made_by": "the ideal lattice", "start_angstrom": {"symbols": ["W", "W", "W", "W", "W", "W", "W", "W", "W", "W", "W", "W", "W", "W", "W", "W", "W", "W", "W", "W", "W", "W", "W", "W", "W", "W", "W", "W", "W", "W", "W", "W", "W", "W", "W", "W", "W", "W", "W", "W", "W", "W", "W", "W", "W", "W", "W", "W", "W", "W", "W", "W", "W", "W", "W", "W", "W", "W", "W", "W", "W", "W", "W", "W", "W", "W", "W", "W", "W", "W", "W", "W", "W", "W", "W", "W", "W", "W", "W", "W", "W", "W", "W", "W", "W", "W", "W", "W", "W", "W", "W", "W", "W", "W", "W", "W", "W", "W", "W", "W", "W", "W", "W", "W", "W", "W", "W", "W", "W", "W", "W", "W", "W", "W", "W", "W", "W", "W", "W", "W", "W", "W", "W", "W", "W", "W", "W", "W"], "cell": [[12.6752, 0.0, 0.0], [0.0, 12.6752, 0.0], [0.0, 0.0, 12.6752]], "positions": [[0.0, 0.0, 0.0], [1.5844, 1.5844, 1.5844], [0.0, 0.0, 3.1688], [1.5844, 1.5844, 4.7532], [0.0, 0.0, 6.3376], [1.5844, 1.5844, 7.922], [0.0, 0.0, 9.5064], [1.5844, 1.5844, 11.0908], [0.0, 3.1688, 0.0], [1.5844, 4.7532, 1.5844], [0.0, 3.1688, 3.1688], [1.5844, 4.7532, 4.7532], [0.0, 3.1688, 6.3376], [1.5844, 4.7532, 7.922], [0.0, 3.1688, 9.5064], [1.5844, 4.7532, 11.0908], [0.0, 6.3376, 0.0], [1.5844, 7.922, 1.5844], [0.0, 6.3376, 3.1688], [1.5844, 7.922, 4.7532], [0.0, 6.3376, 6.3376], [1.5844, 7.922, 7.922], [0.0, 6.3376, 9.5064], [1.5844, 7.922, 11.0908], [0.0, 9.5064, 0.0], [1.5844, 11.0908, 1.5844], [0.0, 9.5064, 3.1688], [1.5844, 11.0908, 4.7532], [0.0, 9.5064, 6.3376], [1.5844, 11.0908, 7.922], [0.0, 9.5064, 9.5064], [1.5844, 11.0908, 11.0908], [3.1688, 0.0, 0.0], [4.7532, 1.5844, 1.5844], [3.1688, 0.0, 3.1688], [4.7532, 1.5844, 4.7532], [3.1688, 0.0, 6.3376], [4.7532, 1.5844, 7.922], [3.1688, 0.0, 9.5064], [4.7532, 1.5844, 11.0908], [3.1688, 3.1688, 0.0], [4.7532, 4.7532, 1.5844], [3.1688, 3.1688, 3.1688], [4.7532, 4.7532, 4.7532], [3.1688, 3.1688, 6.3376], [4.7532, 4.7532, 7.922], [3.1688, 3.1688, 9.5064], [4.7532, 4.7532, 11.0908], [3.1688, 6.3376, 0.0], [4.7532, 7.922, 1.5844], [3.1688, 6.3376, 3.1688], [4.7532, 7.922, 4.7532], [3.1688, 6.3376, 6.3376], [4.7532, 7.922, 7.922], [3.1688, 6.3376, 9.5064], [4.7532, 7.922, 11.0908], [3.1688, 9.5064, 0.0], [4.7532, 11.0908, 1.5844], [3.1688, 9.5064, 3.1688], [4.7532, 11.0908, 4.7532], [3.1688, 9.5064, 6.3376], [4.7532, 11.0908, 7.922], [3.1688, 9.5064, 9.5064], [4.7532, 11.0908, 11.0908], [6.3376, 0.0, 0.0], [7.922, 1.5844, 1.5844], [6.3376, 0.0, 3.1688], [7.922, 1.5844, 4.7532], [6.3376, 0.0, 6.3376], [7.922, 1.5844, 7.922], [6.3376, 0.0, 9.5064], [7.922, 1.5844, 11.0908], [6.3376, 3.1688, 0.0], [7.922, 4.7532, 1.5844], [6.3376, 3.1688, 3.1688], [7.922, 4.7532, 4.7532], [6.3376, 3.1688, 6.3376], [7.922, 4.7532, 7.922], [6.3376, 3.1688, 9.5064], [7.922, 4.7532, 11.0908], [6.3376, 6.3376, 0.0], [7.922, 7.922, 1.5844], [6.3376, 6.3376, 3.1688], [7.922, 7.922, 4.7532], [6.3376, 6.3376, 6.3376], [7.922, 7.922, 7.922], [6.3376, 6.3376, 9.5064], [7.922, 7.922, 11.0908], [6.3376, 9.5064, 0.0], [7.922, 11.0908, 1.5844], [6.3376, 9.5064, 3.1688], [7.922, 11.0908, 4.7532], [6.3376, 9.5064, 6.3376], [7.922, 11.0908, 7.922], [6.3376, 9.5064, 9.5064], [7.922, 11.0908, 11.0908], [9.5064, 0.0, 0.0], [11.0908, 1.5844, 1.5844], [9.5064, 0.0, 3.1688], [11.0908, 1.5844, 4.7532], [9.5064, 0.0, 6.3376], [11.0908, 1.5844, 7.922], [9.5064, 0.0, 9.5064], [11.0908, 1.5844, 11.0908], [9.5064, 3.1688, 0.0], [11.0908, 4.7532, 1.5844], [9.5064, 3.1688, 3.1688], [11.0908, 4.7532, 4.7532], [9.5064, 3.1688, 6.3376], [11.0908, 4.7532, 7.922], [9.5064, 3.1688, 9.5064], [11.0908, 4.7532, 11.0908], [9.5064, 6.3376, 0.0], [11.0908, 7.922, 1.5844], [9.5064, 6.3376, 3.1688], [11.0908, 7.922, 4.7532], [9.5064, 6.3376, 6.3376], [11.0908, 7.922, 7.922], [9.5064, 6.3376, 9.5064], [11.0908, 7.922, 11.0908], [9.5064, 9.5064, 0.0], [11.0908, 11.0908, 1.5844], [9.5064, 9.5064, 3.1688], [11.0908, 11.0908, 4.7532], [9.5064, 9.5064, 6.3376], [11.0908, 11.0908, 7.922], [9.5064, 9.5064, 9.5064], [11.0908, 11.0908, 11.0908]]}, "relaxed_by_dft_angstrom": {"symbols": ["W", "W", "W", "W", "W", "W", "W", "W", "W", "W", "W", "W", "W", "W", "W", "W", "W", "W", "W", "W", "W", "W", "W", "W", "W", "W", "W", "W", "W", "W", "W", "W", "W", "W", "W", "W", "W", "W", "W", "W", "W", "W", "W", "W", "W", "W", "W", "W", "W", "W", "W", "W", "W", "W", "W", "W", "W", "W", "W", "W", "W", "W", "W", "W", "W", "W", "W", "W", "W", "W", "W", "W", "W", "W", "W", "W", "W", "W", "W", "W", "W", "W", "W", "W", "W", "W", "W", "W", "W", "W", "W", "W", "W", "W", "W", "W", "W", "W", "W", "W", "W", "W", "W", "W", "W", "W", "W", "W", "W", "W", "W", "W", "W", "W", "W", "W", "W", "W", "W", "W", "W", "W", "W", "W", "W", "W", "W", "W"], "cell": [[12.6752, 0.0, 0.0], [0.0, 12.6752, 0.0], [0.0, 0.0, 12.6752]], "positions": [[-0.0, -0.0, -0.0], [1.5844, 1.5844, 1.5844], [-0.0, -0.0, 3.1688], [1.5844, 1.5844, 4.7532], [-0.0, -0.0, 6.3376], [1.5844, 1.5844, 7.922], [-0.0, -0.0, 9.5064], [1.5844, 1.5844, 11.0908], [-0.0, 3.1688, -0.0], [1.5844, 4.7532, 1.5844], [-0.0, 3.1688, 3.1688], [1.5844, 4.7532, 4.7532], [-0.0, 3.1688, 6.3376], [1.5844, 4.7532, 7.922], [-0.0, 3.1688, 9.5064], [1.5844, 4.7532, 11.0908], [-0.0, 6.3376, -0.0], [1.5844, 7.922, 1.5844], [-0.0, 6.3376, 3.1688], [1.5844, 7.922, 4.7532], [-0.0, 6.3376, 6.3376], [1.5844, 7.922, 7.922], [-0.0, 6.3376, 9.5064], [1.5844, 7.922, 11.0908], [-0.0, 9.5064, -0.0], [1.5844, 11.0908, 1.5844], [-0.0, 9.5064, 3.1688], [1.5844, 11.0908, 4.7532], [-0.0, 9.5064, 6.3376], [1.5844, 11.0908, 7.922], [-0.0, 9.5064, 9.5064], [1.5844, 11.0908, 11.0908], [3.1688, -0.0, -0.0], [4.7532, 1.5844, 1.5844], [3.1688, -0.0, 3.1688], [4.7532, 1.5844, 4.7532], [3.1688, -0.0, 6.3376], [4.7532, 1.5844, 7.922], [3.1688, -0.0, 9.5064], [4.7532, 1.5844, 11.0908], [3.1688, 3.1688, -0.0], [4.7532, 4.7532, 1.5844], [3.1688, 3.1688, 3.1688], [4.7532, 4.7532, 4.7532], [3.1688, 3.1688, 6.3376], [4.7532, 4.7532, 7.922], [3.1688, 3.1688, 9.5064], [4.7532, 4.7532, 11.0908], [3.1688, 6.3376, -0.0], [4.7532, 7.922, 1.5844], [3.1688, 6.3376, 3.1688], [4.7532, 7.922, 4.7532], [3.1688, 6.3376, 6.3376], [4.7532, 7.922, 7.922], [3.1688, 6.3376, 9.5064], [4.7532, 7.922, 11.0908], [3.1688, 9.5064, -0.0], [4.7532, 11.0908, 1.5844], [3.1688, 9.5064, 3.1688], [4.7532, 11.0908, 4.7532], [3.1688, 9.5064, 6.3376], [4.7532, 11.0908, 7.922], [3.1688, 9.5064, 9.5064], [4.7532, 11.0908, 11.0908], [6.3376, -0.0, -0.0], [7.922, 1.5844, 1.5844], [6.3376, -0.0, 3.1688], [7.922, 1.5844, 4.7532], [6.3376, -0.0, 6.3376], [7.922, 1.5844, 7.922], [6.3376, -0.0, 9.5064], [7.922, 1.5844, 11.0908], [6.3376, 3.1688, -0.0], [7.922, 4.7532, 1.5844], [6.3376, 3.1688, 3.1688], [7.922, 4.7532, 4.7532], [6.3376, 3.1688, 6.3376], [7.922, 4.7532, 7.922], [6.3376, 3.1688, 9.5064], [7.922, 4.7532, 11.0908], [6.3376, 6.3376, -0.0], [7.922, 7.922, 1.5844], [6.3376, 6.3376, 3.1688], [7.922, 7.922, 4.7532], [6.3376, 6.3376, 6.3376], [7.922, 7.922, 7.922], [6.3376, 6.3376, 9.5064], [7.922, 7.922, 11.0908], [6.3376, 9.5064, -0.0], [7.922, 11.0908, 1.5844], [6.3376, 9.5064, 3.1688], [7.922, 11.0908, 4.7532], [6.3376, 9.5064, 6.3376], [7.922, 11.0908, 7.922], [6.3376, 9.5064, 9.5064], [7.922, 11.0908, 11.0908], [9.5064, -0.0, -0.0], [11.0908, 1.5844, 1.5844], [9.5064, -0.0, 3.1688], [11.0908, 1.5844, 4.7532], [9.5064, -0.0, 6.3376], [11.0908, 1.5844, 7.922], [9.5064, -0.0, 9.5064], [11.0908, 1.5844, 11.0908], [9.5064, 3.1688, -0.0], [11.0908, 4.7532, 1.5844], [9.5064, 3.1688, 3.1688], [11.0908, 4.7532, 4.7532], [9.5064, 3.1688, 6.3376], [11.0908, 4.7532, 7.922], [9.5064, 3.1688, 9.5064], [11.0908, 4.7532, 11.0908], [9.5064, 6.3376, -0.0], [11.0908, 7.922, 1.5844], [9.5064, 6.3376, 3.1688], [11.0908, 7.922, 4.7532], [9.5064, 6.3376, 6.3376], [11.0908, 7.922, 7.922], [9.5064, 6.3376, 9.5064], [11.0908, 7.922, 11.0908], [9.5064, 9.5064, -0.0], [11.0908, 11.0908, 1.5844], [9.5064, 9.5064, 3.1688], [11.0908, 11.0908, 4.7532], [9.5064, 9.5064, 6.3376], [11.0908, 11.0908, 7.922], [9.5064, 9.5064, 9.5064], [11.0908, 11.0908, 11.0908]]}}, {"cell": "grain with one Ru", "site": "in place of one W, 14 neighbours at 2.75–3.14 Å and the next at 4.48", "energy_from_the_grain_eV": 0.0, "k_mesh": [6, 6, 6], "energy_eV": -1326346.4871621062, "stress_GPa": [[0.3351, -0.0, -0.0], [-0.0, 0.3351, 0.0], [-0.0, 0.0, 0.3351]], "total_site_moment_bohr_magnetons": 0.0, "start_made_by": "relaxation in the learned potential PET-OMat", "start_angstrom": {"symbols": ["Ru", "W", "W", "W", "W", "W", "W", "W", "W", "W", "W", "W", "W", "W", "W", "W", "W", "W", "W", "W", "W", "W", "W", "W", "W", "W", "W", "W", "W", "W", "W", "W", "W", "W", "W", "W", "W", "W", "W", "W", "W", "W", "W", "W", "W", "W", "W", "W", "W", "W", "W", "W", "W", "W", "W", "W", "W", "W", "W", "W", "W", "W", "W", "W", "W", "W", "W", "W", "W", "W", "W", "W", "W", "W", "W", "W", "W", "W", "W", "W", "W", "W", "W", "W", "W", "W", "W", "W", "W", "W", "W", "W", "W", "W", "W", "W", "W", "W", "W", "W", "W", "W", "W", "W", "W", "W", "W", "W", "W", "W", "W", "W", "W", "W", "W", "W", "W", "W", "W", "W", "W", "W", "W", "W", "W", "W", "W", "W"], "cell": [[12.6752, 0.0, 0.0], [0.0, 12.6752, 0.0], [0.0, 0.0, 12.6752]], "positions": [[0.000457, 0.001355, 0.004553], [1.591558, 1.592456, 1.595653], [0.000457, 0.001355, 3.151151], [1.58368, 1.584579, 4.756702], [0.000457, 0.001355, 6.342153], [1.58368, 1.584579, 7.927603], [0.000457, 0.001355, 9.533154], [1.591558, 1.592456, 11.088652], [0.000457, 3.147954, 0.004553], [1.58368, 4.753505, 1.587776], [0.000457, 3.165761, 3.168958], [1.584156, 4.753742, 4.756939], [0.000457, 3.168284, 6.342153], [1.584156, 4.753742, 7.927367], [0.000457, 3.165761, 9.515347], [1.58368, 4.753505, 11.09653], [0.000457, 6.338955, 0.004553], [1.58368, 7.924406, 1.587776], [0.000457, 6.338955, 3.171481], [1.584156, 7.924169, 4.756939], [0.000457, 6.338955, 6.342153], [1.584156, 7.924169, 7.927367], [0.000457, 6.338955, 9.512824], [1.58368, 7.924406, 11.09653], [0.000457, 9.529957, 0.004553], [1.591558, 11.085455, 1.595653], [0.000457, 9.51215, 3.168958], [1.58368, 11.093332, 4.756702], [0.000457, 9.509627, 6.342153], [1.58368, 11.093332, 7.927603], [0.000457, 9.51215, 9.515347], [1.591558, 11.085455, 11.088652], [3.147056, 0.001355, 0.004553], [4.752607, 1.584579, 1.587776], [3.164863, 0.001355, 3.168958], [4.752843, 1.585054, 4.756939], [3.167385, 0.001355, 6.342153], [4.752843, 1.585054, 7.927367], [3.164863, 0.001355, 9.515347], [4.752607, 1.584579, 11.09653], [3.164863, 3.165761, 0.004553], [4.752843, 4.753742, 1.588252], [3.171033, 3.171931, 3.175129], [4.753242, 4.75414, 4.757338], [3.168957, 3.169855, 6.342153], [4.753242, 4.75414, 7.926968], [3.171033, 3.171931, 9.509177], [4.752843, 4.753742, 11.096054], [3.167385, 6.338955, 0.004553], [4.752843, 7.924169, 1.588252], [3.168957, 6.338955, 3.173052], [4.753242, 7.923771, 4.757338], [3.169327, 6.338955, 6.342153], [4.753242, 7.923771, 7.926968], [3.168957, 6.338955, 9.511253], [4.752843, 7.924169, 11.096054], [3.164863, 9.51215, 0.004553], [4.752607, 11.093332, 1.587776], [3.171033, 9.50598, 3.175129], [4.752843, 11.092856, 4.756939], [3.168957, 9.508056, 6.342153], [4.752843, 11.092856, 7.927367], [3.171033, 9.50598, 9.509177], [4.752607, 11.093332, 11.09653], [6.338057, 0.001355, 0.004553], [7.923508, 1.584579, 1.587776], [6.338057, 0.001355, 3.171481], [7.923271, 1.585054, 4.756939], [6.338057, 0.001355, 6.342153], [7.923271, 1.585054, 7.927367], [6.338057, 0.001355, 9.512824], [7.923508, 1.584579, 11.09653], [6.338057, 3.168284, 0.004553], [7.923271, 4.753742, 1.588252], [6.338057, 3.169855, 3.173052], [7.922872, 4.75414, 4.757338], [6.338057, 3.170225, 6.342153], [7.922872, 4.75414, 7.926968], [6.338057, 3.169855, 9.511253], [7.923271, 4.753742, 11.096054], [6.338057, 6.338955, 0.004553], [7.923271, 7.924169, 1.588252], [6.338057, 6.338955, 3.173423], [7.922872, 7.923771, 4.757338], [6.338057, 6.338955, 6.342153], [7.922872, 7.923771, 7.926968], [6.338057, 6.338955, 9.510883], [7.923271, 7.924169, 11.096054], [6.338057, 9.509627, 0.004553], [7.923508, 11.093332, 1.587776], [6.338057, 9.508056, 3.173052], [7.923271, 11.092856, 4.756939], [6.338057, 9.507685, 6.342153], [7.923271, 11.092856, 7.927367], [6.338057, 9.508056, 9.511253], [7.923508, 11.093332, 11.09653], [9.529059, 0.001355, 0.004553], [11.084557, 1.592456, 1.595653], [9.511252, 0.001355, 3.168958], [11.092434, 1.584579, 4.756702], [9.508729, 0.001355, 6.342153], [11.092434, 1.584579, 7.927603], [9.511252, 0.001355, 9.515347], [11.084557, 1.592456, 11.088652], [9.511252, 3.165761, 0.004553], [11.092434, 4.753505, 1.587776], [9.505081, 3.171931, 3.175129], [11.091958, 4.753742, 4.756939], [9.507158, 3.169855, 6.342153], [11.091958, 4.753742, 7.927367], [9.505081, 3.171931, 9.509177], [11.092434, 4.753505, 11.09653], [9.508729, 6.338955, 0.004553], [11.092434, 7.924406, 1.587776], [9.507158, 6.338955, 3.173052], [11.091958, 7.924169, 4.756939], [9.506787, 6.338955, 6.342153], [11.091958, 7.924169, 7.927367], [9.507158, 6.338955, 9.511253], [11.092434, 7.924406, 11.09653], [9.511252, 9.51215, 0.004553], [11.084557, 11.085455, 1.595653], [9.505081, 9.50598, 3.175129], [11.092434, 11.093332, 4.756702], [9.507158, 9.508056, 6.342153], [11.092434, 11.093332, 7.927603], [9.505081, 9.50598, 9.509177], [11.084557, 11.085455, 11.088652]]}, "relaxed_by_dft_angstrom": {"symbols": ["Ru", "W", "W", "W", "W", "W", "W", "W", "W", "W", "W", "W", "W", "W", "W", "W", "W", "W", "W", "W", "W", "W", "W", "W", "W", "W", "W", "W", "W", "W", "W", "W", "W", "W", "W", "W", "W", "W", "W", "W", "W", "W", "W", "W", "W", "W", "W", "W", "W", "W", "W", "W", "W", "W", "W", "W", "W", "W", "W", "W", "W", "W", "W", "W", "W", "W", "W", "W", "W", "W", "W", "W", "W", "W", "W", "W", "W", "W", "W", "W", "W", "W", "W", "W", "W", "W", "W", "W", "W", "W", "W", "W", "W", "W", "W", "W", "W", "W", "W", "W", "W", "W", "W", "W", "W", "W", "W", "W", "W", "W", "W", "W", "W", "W", "W", "W", "W", "W", "W", "W", "W", "W", "W", "W", "W", "W", "W", "W"], "cell": [[12.6752, 0.0, 0.0], [0.0, 12.6752, 0.0], [0.0, 0.0, 12.6752]], "positions": [[0.000457, 0.001355, 0.004553], [1.590922, 1.59182, 1.595017], [0.000457, 0.001355, 3.148581], [1.584293, 1.585192, 4.756998], [0.000457, 0.001355, 6.342153], [1.584293, 1.585192, 7.927307], [0.000457, 0.001355, 9.535724], [1.590922, 1.59182, 11.089288], [0.000457, 3.145384, 0.004553], [1.584293, 4.753801, 1.588389], [0.000457, 3.166081, 3.169279], [1.583466, 4.754948, 4.758146], [0.000457, 3.169074, 6.342153], [1.583466, 4.754948, 7.92616], [0.000457, 3.166081, 9.515027], [1.584293, 4.753801, 11.095917], [0.000457, 6.338955, 0.004553], [1.584293, 7.92411, 1.588389], [0.000457, 6.338955, 3.172271], [1.583466, 7.922963, 4.758146], [0.000457, 6.338955, 6.342153], [1.583466, 7.922963, 7.92616], [0.000457, 6.338955, 9.512034], [1.584293, 7.92411, 11.095917], [0.000457, 9.532527, 0.004553], [1.590922, 11.086091, 1.595017], [0.000457, 9.51183, 3.169279], [1.584293, 11.092719, 4.756998], [0.000457, 9.508837, 6.342153], [1.584293, 11.092719, 7.927307], [0.000457, 9.51183, 9.515027], [1.590922, 11.086091, 11.089288], [3.144486, 0.001355, 0.004553], [4.752903, 1.585192, 1.588389], [3.165183, 0.001355, 3.169279], [4.75405, 1.584365, 4.758146], [3.168176, 0.001355, 6.342153], [4.75405, 1.584365, 7.92616], [3.165183, 0.001355, 9.515027], [4.752903, 1.585192, 11.095917], [3.165183, 3.166081, 0.004553], [4.75405, 4.754948, 1.587562], [3.169797, 3.170695, 3.173892], [4.752925, 4.753823, 4.757021], [3.168704, 3.169602, 6.342153], [4.752925, 4.753823, 7.927285], [3.169797, 3.170695, 9.510413], [4.75405, 4.754948, 11.096744], [3.168176, 6.338955, 0.004553], [4.75405, 7.922963, 1.587562], [3.168704, 6.338955, 3.1728], [4.752925, 7.924087, 4.757021], [3.169127, 6.338955, 6.342153], [4.752925, 7.924087, 7.927285], [3.168704, 6.338955, 9.511506], [4.75405, 7.922963, 11.096744], [3.165183, 9.51183, 0.004553], [4.752903, 11.092719, 1.588389], [3.169797, 9.507216, 3.173892], [4.75405, 11.093546, 4.758146], [3.168704, 9.508308, 6.342153], [4.75405, 11.093546, 7.92616], [3.169797, 9.507216, 9.510413], [4.752903, 11.092719, 11.095917], [6.338057, 0.001355, 0.004553], [7.923212, 1.585192, 1.588389], [6.338057, 0.001355, 3.172271], [7.922064, 1.584365, 4.758146], [6.338057, 0.001355, 6.342153], [7.922064, 1.584365, 7.92616], [6.338057, 0.001355, 9.512034], [7.923212, 1.585192, 11.095917], [6.338057, 3.169074, 0.004553], [7.922064, 4.754948, 1.587562], [6.338057, 3.169602, 3.1728], [7.923189, 4.753823, 4.757021], [6.338057, 3.170025, 6.342153], [7.923189, 4.753823, 7.927285], [6.338057, 3.169602, 9.511506], [7.922064, 4.754948, 11.096744], [6.338057, 6.338955, 0.004553], [7.922064, 7.922963, 1.587562], [6.338057, 6.338955, 3.173222], [7.923189, 7.924087, 4.757021], [6.338057, 6.338955, 6.342153], [7.923189, 7.924087, 7.927285], [6.338057, 6.338955, 9.511083], [7.922064, 7.922963, 11.096744], [6.338057, 9.508837, 0.004553], [7.923212, 11.092719, 1.588389], [6.338057, 9.508308, 3.1728], [7.922064, 11.093546, 4.758146], [6.338057, 9.507886, 6.342153], [7.922064, 11.093546, 7.92616], [6.338057, 9.508308, 9.511506], [7.923212, 11.092719, 11.095917], [9.531629, 0.001355, 0.004553], [11.085193, 1.59182, 1.595017], [9.510931, 0.001355, 3.169279], [11.091821, 1.585192, 4.756998], [9.507939, 0.001355, 6.342153], [11.091821, 1.585192, 7.927307], [9.510931, 0.001355, 9.515027], [11.085193, 1.59182, 11.089288], [9.510931, 3.166081, 0.004553], [11.091821, 4.753801, 1.588389], [9.506318, 3.170695, 3.173892], [11.092648, 4.754948, 4.758146], [9.50741, 3.169602, 6.342153], [11.092648, 4.754948, 7.92616], [9.506318, 3.170695, 9.510413], [11.091821, 4.753801, 11.095917], [9.507939, 6.338955, 0.004553], [11.091821, 7.92411, 1.588389], [9.50741, 6.338955, 3.1728], [11.092648, 7.922963, 4.758146], [9.506988, 6.338955, 6.342153], [11.092648, 7.922963, 7.92616], [9.50741, 6.338955, 9.511506], [11.091821, 7.92411, 11.095917], [9.510931, 9.51183, 0.004553], [11.085193, 11.086091, 1.595017], [9.506318, 9.507216, 3.173892], [11.091821, 11.092719, 4.756998], [9.50741, 9.508308, 6.342153], [11.091821, 11.092719, 7.927307], [9.506318, 9.507216, 9.510413], [11.085193, 11.086091, 11.089288]]}}, {"cell": "clean Σ3(111) tilt boundary", "k_mesh": [5, 5, 2], "energy_eV": -998118.0298213629, "stress_GPa": [[3.2011, 0.0045, -0.0], [0.0045, 3.2063, 0.0], [-0.0, 0.0, 0.6049]], "total_site_moment_bohr_magnetons": 0.0, "start_made_by": "relaxation in the learned potential PET-OMat", "start_angstrom": {"symbols": ["W", "W", "W", "W", "W", "W", "W", "W", "W", "W", "W", "W", "W", "W", "W", "W", "W", "W", "W", "W", "W", "W", "W", "W", "W", "W", "W", "W", "W", "W", "W", "W", "W", "W", "W", "W", "W", "W", "W", "W", "W", "W", "W", "W", "W", "W", "W", "W", "W", "W", "W", "W", "W", "W", "W", "W", "W", "W", "W", "W", "W", "W", "W", "W", "W", "W", "W", "W", "W", "W", "W", "W", "W", "W", "W", "W", "W", "W", "W", "W", "W", "W", "W", "W", "W", "W", "W", "W", "W", "W", "W", "W", "W", "W", "W", "W"], "cell": [[8.96272, -0.0, -0.0], [4.48136, 7.761943, -0.0], [-2.24068, 1.293657, 22.683283]], "positions": [[3.373783, 1.951391, 17.48035], [5.614534, 3.245007, 18.725477], [7.855053, 4.538757, 19.48855], [3.374066, 1.951228, 20.377689], [5.614447, 3.245057, 21.345914], [7.854928, 4.538829, 22.229298], [1.132801, 0.657908, 0.478503], [3.373283, 1.95168, 1.361887], [5.613664, 3.245509, 2.330112], [1.132676, 0.65798, 3.219251], [3.373195, 1.95173, 3.982324], [5.613946, 3.245346, 5.227451], [5.614208, 3.245195, 16.236951], [3.373164, 4.539063, 15.473301], [3.37325, 1.951699, 14.583852], [5.613972, 3.245331, 13.614098], [3.37338, 4.538938, 12.741907], [3.373524, 1.95154, 11.819066], [5.614205, 3.245197, 10.888735], [1.132989, 0.657799, 9.965894], [3.373757, 1.951406, 9.093703], [5.614479, 3.245039, 8.123949], [1.133206, 0.657674, 7.2345], [3.373521, 1.951542, 6.47085], [5.614463, 5.832362, 17.48035], [7.855214, 7.125979, 18.725477], [10.095733, 8.419729, 19.48855], [5.614745, 5.832199, 20.377689], [7.855127, 7.126029, 21.345914], [10.095608, 8.419801, 22.229298], [3.373481, 4.538879, 0.478503], [5.613963, 5.832651, 1.361887], [7.854344, 7.126481, 2.330112], [3.373356, 4.538952, 3.219251], [5.613875, 5.832702, 3.982324], [7.854626, 7.126318, 5.227451], [7.854888, 7.126167, 16.236951], [5.613844, 8.420034, 15.473301], [5.61393, 5.83267, 14.583852], [7.854652, 7.126303, 13.614098], [5.61406, 8.419909, 12.741907], [5.614204, 5.832512, 11.819066], [7.854885, 7.126169, 10.888735], [3.373669, 4.538771, 9.965894], [5.614437, 5.832377, 9.093703], [7.855159, 7.12601, 8.123949], [3.373886, 4.538646, 7.2345], [5.614201, 5.832514, 6.47085], [-1.107577, 1.951391, 17.48035], [1.133174, 3.245007, 18.725477], [3.373693, 4.538757, 19.48855], [-1.107294, 1.951228, 20.377689], [1.133087, 3.245057, 21.345914], [3.373568, 4.538829, 22.229298], [5.614161, 0.657908, 0.478503], [7.854642, 1.95168, 1.361887], [10.095024, 3.245509, 2.330112], [5.614036, 0.65798, 3.219251], [7.854555, 1.95173, 3.982324], [10.095306, 3.245346, 5.227451], [1.132848, 3.245195, 16.236951], [7.854524, 4.539063, 15.473301], [7.85461, 1.951699, 14.583852], [1.132612, 3.245331, 13.614098], [7.85474, 4.538938, 12.741907], [7.854884, 1.95154, 11.819066], [1.132845, 3.245197, 10.888735], [5.614349, 0.657799, 9.965894], [7.855117, 1.951406, 9.093703], [1.133119, 3.245039, 8.123949], [5.614566, 0.657674, 7.2345], [7.854881, 1.951542, 6.47085], [1.133103, 5.832362, 17.48035], [3.373854, 7.125979, 18.725477], [5.614373, 8.419729, 19.48855], [1.133386, 5.832199, 20.377689], [3.373767, 7.126029, 21.345914], [5.614248, 8.419801, 22.229298], [7.854841, 4.538879, 0.478503], [10.095322, 5.832651, 1.361887], [12.335704, 7.126481, 2.330112], [7.854716, 4.538952, 3.219251], [10.095235, 5.832702, 3.982324], [12.335986, 7.126318, 5.227451], [3.373528, 7.126167, 16.236951], [10.095204, 8.420034, 15.473301], [10.09529, 5.83267, 14.583852], [3.373292, 7.126303, 13.614098], [10.09542, 8.419909, 12.741907], [10.095564, 5.832512, 11.819066], [3.373525, 7.126169, 10.888735], [7.855029, 4.538771, 9.965894], [10.095797, 5.832377, 9.093703], [3.373799, 7.12601, 8.123949], [7.855245, 4.538646, 7.2345], [10.095561, 5.832514, 6.47085]]}, "relaxed_by_dft_angstrom": {"symbols": ["W", "W", "W", "W", "W", "W", "W", "W", "W", "W", "W", "W", "W", "W", "W", "W", "W", "W", "W", "W", "W", "W", "W", "W", "W", "W", "W", "W", "W", "W", "W", "W", "W", "W", "W", "W", "W", "W", "W", "W", "W", "W", "W", "W", "W", "W", "W", "W", "W", "W", "W", "W", "W", "W", "W", "W", "W", "W", "W", "W", "W", "W", "W", "W", "W", "W", "W", "W", "W", "W", "W", "W", "W", "W", "W", "W", "W", "W", "W", "W", "W", "W", "W", "W", "W", "W", "W", "W", "W", "W", "W", "W", "W", "W", "W", "W"], "cell": [[8.96272, 0.0, 0.0], [4.48136, 7.761943, 0.0], [-2.24068, 1.293657, 22.683283]], "positions": [[3.37345, 1.951583, 17.48807], [5.614173, 3.245215, 18.728719], [7.8549, 4.538845, 19.471028], [3.373553, 1.951524, 20.388191], [5.614162, 3.245222, 21.335154], [7.854886, 4.538853, 22.244527], [1.132843, 0.657884, 0.463274], [3.373567, 1.951516, 1.372647], [5.614177, 3.245213, 2.31961], [1.132829, 0.657892, 3.236773], [3.373556, 1.951522, 3.979082], [5.61428, 3.245154, 5.219731], [5.614155, 3.245226, 16.237531], [3.373458, 4.538893, 15.479676], [3.373469, 1.951572, 14.577424], [5.614112, 3.245251, 13.626086], [3.373487, 4.538876, 12.730171], [3.373558, 1.951521, 11.828872], [5.614171, 3.245217, 10.878929], [1.132883, 0.657861, 9.97763], [3.373617, 1.951486, 9.081715], [5.614261, 3.245165, 8.130377], [1.132911, 0.657844, 7.228125], [3.373575, 1.951511, 6.47027], [5.61413, 5.832555, 17.48807], [7.854853, 7.126187, 18.728719], [10.09558, 8.419817, 19.471028], [5.614233, 5.832495, 20.388191], [7.854842, 7.126193, 21.335154], [10.095566, 8.419825, 22.244527], [3.373523, 4.538855, 0.463274], [5.614247, 5.832487, 1.372647], [7.854857, 7.126185, 2.31961], [3.373509, 4.538863, 3.236773], [5.614236, 5.832494, 3.979082], [7.85496, 7.126125, 5.219731], [7.854835, 7.126198, 16.237531], [5.614138, 8.419864, 15.479676], [5.614149, 5.832544, 14.577424], [7.854792, 7.126222, 13.626086], [5.614167, 8.419848, 12.730171], [5.614238, 5.832492, 11.828872], [7.854851, 7.126188, 10.878929], [3.373563, 4.538832, 9.97763], [5.614297, 5.832458, 9.081715], [7.854941, 7.126136, 8.130377], [3.373591, 4.538816, 7.228125], [5.614255, 5.832483, 6.47027], [-1.10791, 1.951583, 17.48807], [1.132813, 3.245215, 18.728719], [3.37354, 4.538845, 19.471028], [-1.107807, 1.951524, 20.388191], [1.132802, 3.245222, 21.335154], [3.373526, 4.538853, 22.244527], [5.614203, 0.657884, 0.463274], [7.854927, 1.951516, 1.372647], [10.095537, 3.245213, 2.31961], [5.614189, 0.657892, 3.236773], [7.854916, 1.951522, 3.979082], [10.09564, 3.245154, 5.219731], [1.132795, 3.245226, 16.237531], [7.854818, 4.538893, 15.479676], [7.854829, 1.951572, 14.577424], [1.132752, 3.245251, 13.626086], [7.854847, 4.538876, 12.730171], [7.854918, 1.951521, 11.828872], [1.132811, 3.245217, 10.878929], [5.614243, 0.657861, 9.97763], [7.854977, 1.951486, 9.081715], [1.132901, 3.245165, 8.130377], [5.614271, 0.657844, 7.228125], [7.854935, 1.951511, 6.47027], [1.13277, 5.832555, 17.48807], [3.373493, 7.126187, 18.728719], [5.61422, 8.419817, 19.471028], [1.132873, 5.832495, 20.388191], [3.373482, 7.126193, 21.335154], [5.614206, 8.419825, 22.244527], [7.854883, 4.538855, 0.463274], [10.095607, 5.832487, 1.372647], [12.336217, 7.126185, 2.31961], [7.854869, 4.538863, 3.236773], [10.095596, 5.832494, 3.979082], [12.33632, 7.126125, 5.219731], [3.373475, 7.126198, 16.237531], [10.095498, 8.419864, 15.479676], [10.095509, 5.832544, 14.577424], [3.373432, 7.126222, 13.626086], [10.095527, 8.419848, 12.730171], [10.095598, 5.832492, 11.828872], [3.373491, 7.126188, 10.878929], [7.854923, 4.538832, 9.97763], [10.095657, 5.832458, 9.081715], [3.373581, 7.126136, 8.130377], [7.854951, 4.538816, 7.228125], [10.095615, 5.832483, 6.47027]]}}, {"cell": "Σ3(111) tilt boundary with one Ru", "site": "in place of one W, 0.1 Å from site 1, with like sites only 2.49 Å apart, 11 neighbours at 2.47–2.98 Å and the next at 4.21", "energy_from_the_grain_eV": -1.455, "k_mesh": [5, 5, 2], "energy_eV": -993611.9998120744, "stress_GPa": [[3.7752, 0.0025, 0.0002], [0.0025, 3.778, -0.0001], [0.0002, -0.0001, 1.5111]], "total_site_moment_bohr_magnetons": 0.0, "start_made_by": "relaxation in the learned potential PET-OMat", "start_angstrom": {"symbols": ["W", "W", "W", "W", "W", "W", "W", "W", "W", "W", "W", "W", "W", "W", "W", "W", "W", "W", "W", "W", "W", "W", "W", "W", "W", "W", "W", "W", "W", "W", "W", "W", "W", "W", "W", "W", "W", "W", "W", "W", "W", "W", "W", "W", "W", "W", "W", "Ru", "W", "W", "W", "W", "W", "W", "W", "W", "W", "W", "W", "W", "W", "W", "W", "W", "W", "W", "W", "W", "W", "W", "W", "W", "W", "W", "W", "W", "W", "W", "W", "W", "W", "W", "W", "W", "W", "W", "W", "W", "W", "W", "W", "W", "W", "W", "W", "W"], "cell": [[8.96272, 0.0, 0.0], [4.48136, 7.761943, 0.0], [-2.24068, 1.293657, 22.683283]], "positions": [[3.375028, 1.955113, 17.492131], [5.616851, 3.248491, 18.735301], [7.857036, 4.542053, 19.480339], [3.375978, 1.954566, 20.397531], [5.616392, 3.248351, 21.344298], [7.857252, 4.541928, 22.255604], [1.135291, 0.657638, 0.477821], [3.37362, 1.955927, 1.381257], [5.616728, 3.260553, 2.339306], [1.135037, 0.646683, 3.259593], [3.379001, 1.952819, 3.980098], [5.615968, 3.224712, 5.212234], [5.6136, 3.249552, 16.240808], [3.372724, 4.543704, 15.48046], [3.372849, 1.956371, 14.575881], [5.613897, 3.247952, 13.624843], [3.373145, 4.543258, 12.72663], [3.373248, 1.956141, 11.820816], [5.614172, 3.245979, 10.872519], [1.132757, 0.656676, 9.965398], [3.368697, 1.958768, 9.067954], [5.613644, 3.268644, 8.111819], [1.132112, 0.654768, 7.195794], [3.373039, 1.956262, 6.467466], [5.615422, 5.83625, 17.494301], [7.857202, 7.128892, 18.735301], [10.098436, 8.422609, 19.481322], [5.615873, 5.83599, 20.401216], [7.857094, 7.12936, 21.344298], [10.099414, 8.422045, 22.25789], [3.378806, 4.54352, 0.477821], [5.616433, 5.835667, 1.41598], [7.846694, 7.122968, 2.339306], [3.388167, 4.549217, 3.259593], [5.616924, 5.835384, 4.124834], [7.877353, 7.141547, 5.212234], [7.854657, 7.131177, 16.240808], [5.61345, 8.424757, 15.48046], [5.613781, 5.837198, 14.579336], [7.856192, 7.13172, 13.624843], [5.614048, 8.424616, 12.72663], [5.6141, 5.837013, 11.837592], [7.858038, 7.132468, 10.872519], [3.378373, 4.546196, 9.965398], [5.61391, 5.837123, 9.121782], [7.838146, 7.121593, 8.111819], [3.379701, 4.547708, 7.195794], [5.612957, 5.837674, 6.579596], [-1.106364, 1.954799, 17.492842], [1.134858, 3.248476, 18.735168], [3.375567, 4.5429, 19.481296], [-1.105388, 1.953657, 20.401067], [1.134957, 3.24842, 21.344312], [3.375944, 4.543438, 22.257882], [5.616783, 0.660836, 0.474466], [7.859433, 1.955965, 1.381334], [10.09806, 3.248198, 2.331494], [5.616354, 0.661084, 3.228921], [7.854414, 1.952735, 3.980194], [10.096919, 3.248857, 5.215644], [1.13232, 3.249942, 16.240694], [7.854515, 4.543509, 15.480357], [7.855022, 1.95624, 14.576034], [1.132563, 3.249802, 13.624338], [7.855051, 4.5432, 12.726643], [7.855154, 1.956073, 11.820814], [1.132731, 3.249705, 10.872733], [5.61401, 0.662437, 9.966772], [7.85965, 1.958923, 9.067725], [1.132766, 3.249685, 8.131636], [5.613516, 0.66272, 7.229337], [7.853966, 1.956317, 6.467561], [1.134604, 5.83627, 17.492842], [3.37593, 7.129222, 18.737629], [5.615568, 8.422696, 19.481296], [1.136082, 5.835996, 20.401067], [3.375732, 7.129335, 21.353944], [5.61529, 8.422101, 22.257882], [7.854408, 4.543571, 0.477894], [10.097854, 5.833023, 1.381334], [12.349684, 7.122851, 2.339523], [7.844777, 4.549131, 3.259884], [10.098141, 5.838984, 3.980194], [12.317314, 7.14154, 5.212516], [3.372655, 7.131112, 16.242363], [10.095174, 8.424493, 15.479635], [10.095409, 5.836705, 14.576034], [3.371656, 7.131689, 13.62527], [10.095519, 8.424294, 12.726709], [10.09562, 5.836674, 11.820814], [3.370249, 7.132501, 10.872493], [7.849809, 4.546226, 9.965371], [10.095399, 5.831355, 9.067725], [3.389422, 7.121432, 8.111666], [7.847142, 4.547766, 7.195747], [10.094815, 5.837581, 6.467561]]}, "relaxed_by_dft_angstrom": {"symbols": ["W", "W", "W", "W", "W", "W", "W", "W", "W", "W", "W", "W", "W", "W", "W", "W", "W", "W", "W", "W", "W", "W", "W", "W", "W", "W", "W", "W", "W", "W", "W", "W", "W", "W", "W", "W", "W", "W", "W", "W", "W", "W", "W", "W", "W", "W", "W", "Ru", "W", "W", "W", "W", "W", "W", "W", "W", "W", "W", "W", "W", "W", "W", "W", "W", "W", "W", "W", "W", "W", "W", "W", "W", "W", "W", "W", "W", "W", "W", "W", "W", "W", "W", "W", "W", "W", "W", "W", "W", "W", "W", "W", "W", "W", "W", "W", "W"], "cell": [[8.96272, 0.0, 0.0], [4.48136, 7.761943, 0.0], [-2.24068, 1.293657, 22.683283]], "positions": [[3.375265, 1.954976, 17.493404], [5.616022, 3.249327, 18.737266], [7.8568, 4.54219, 19.484467], [3.375432, 1.95488, 20.400027], [5.615818, 3.248583, 21.348367], [7.856907, 4.542128, 22.260512], [1.134701, 0.657861, 0.481755], [3.374409, 1.955471, 1.389138], [5.616083, 3.259432, 2.342594], [1.134606, 0.643631, 3.26011], [3.377375, 1.953758, 3.993184], [5.615323, 3.232279, 5.199089], [5.614488, 3.247837, 16.241185], [3.374099, 4.543423, 15.481967], [3.372032, 1.956843, 14.574407], [5.614395, 3.248648, 13.622387], [3.37315, 4.542869, 12.725874], [3.373279, 1.956123, 11.818833], [5.614312, 3.242279, 10.869703], [1.132993, 0.654551, 9.962631], [3.366537, 1.960016, 9.063236], [5.614416, 3.268782, 8.105928], [1.1331, 0.65238, 7.169307], [3.37497, 1.955147, 6.472146], [5.614694, 5.836671, 17.495032], [7.856064, 7.129192, 18.737266], [10.09758, 8.423104, 19.486884], [5.615972, 5.835932, 20.404314], [7.856605, 7.12974, 21.348367], [10.09938, 8.422064, 22.260963], [3.378318, 4.54392, 0.481755], [5.616079, 5.835871, 1.42301], [7.847343, 7.124087, 2.342594], [3.390594, 4.551117, 3.26011], [5.615845, 5.836006, 4.130466], [7.870477, 7.138322, 5.199089], [7.856586, 7.131266, 16.241185], [5.614382, 8.423706, 15.481967], [5.614213, 5.836948, 14.577193], [7.855837, 7.13094, 13.622387], [5.614387, 8.424805, 12.725874], [5.614275, 5.836912, 11.831384], [7.861312, 7.134197, 10.869703], [3.380331, 4.547054, 9.962631], [5.614387, 5.836847, 9.123506], [7.838412, 7.120856, 8.105928], [3.382264, 4.548047, 7.169307], [5.614521, 5.83677, 6.599379], [-1.107601, 1.954438, 17.493196], [1.134612, 3.248618, 18.736888], [3.375185, 4.542416, 19.487126], [-1.105987, 1.954767, 20.403345], [1.134793, 3.248514, 21.348306], [3.37521, 4.544423, 22.261284], [5.616034, 0.661268, 0.479383], [7.857756, 1.955507, 1.389141], [10.097395, 3.248582, 2.333023], [5.616104, 0.661228, 3.237434], [7.854798, 1.95366, 3.99308], [10.096827, 3.24891, 5.214067], [1.132908, 3.249602, 16.241087], [7.854677, 4.543415, 15.481695], [7.856523, 1.956706, 14.573786], [1.132865, 3.249627, 13.62401], [7.855512, 4.542933, 12.725786], [7.855452, 1.956054, 11.818705], [1.132955, 3.249575, 10.871947], [5.614374, 0.662226, 9.957075], [7.862415, 1.959965, 9.063261], [1.13301, 3.249543, 8.133594], [5.61453, 0.662137, 7.211592], [7.853974, 1.955176, 6.472002], [1.134299, 5.837522, 17.493196], [3.375887, 7.129246, 18.739204], [5.615796, 8.423269, 19.487126], [1.13482, 5.83596, 20.403345], [3.375392, 7.129532, 21.356786], [5.614071, 8.422244, 22.261284], [7.853787, 4.54393, 0.481959], [10.097411, 5.834704, 1.389141], [12.347465, 7.124132, 2.342449], [7.841411, 4.551075, 3.260569], [10.097532, 5.838189, 3.99308], [12.323186, 7.13815, 5.198965], [3.372251, 7.131346, 16.242789], [10.095729, 8.424173, 15.477805], [10.095756, 5.835172, 14.573786], [3.372777, 7.131042, 13.622634], [10.095618, 8.424237, 12.728775], [10.095785, 5.836425, 11.818705], [3.367302, 7.134203, 10.869911], [7.848393, 4.547044, 9.962636], [10.09588, 5.828439, 9.063261], [3.390422, 7.120855, 8.105851], [7.846817, 4.547954, 7.169349], [10.095807, 5.838144, 6.472002]]}}, {"cell": "Σ3(111) tilt boundary with one Ru", "site": "in place of one W, 0.0 Å from site 3, 14 neighbours at 2.87–3.25 Å and the next at 4.48", "energy_from_the_grain_eV": -0.961, "k_mesh": [5, 5, 2], "energy_eV": -993611.5089342284, "stress_GPa": [[3.5827, 0.0039, -0.0045], [0.0039, 3.5873, 0.0026], [-0.0045, 0.0026, 1.3796]], "total_site_moment_bohr_magnetons": 0.0, "start_made_by": "relaxation in the learned potential PET-OMat", "start_angstrom": {"symbols": ["W", "W", "W", "W", "W", "W", "W", "W", "W", "W", "W", "W", "W", "W", "W", "W", "W", "W", "W", "W", "W", "W", "W", "W", "W", "W", "W", "W", "W", "W", "W", "W", "W", "W", "W", "W", "W", "W", "W", "W", "W", "W", "W", "W", "W", "W", "W", "W", "W", "W", "W", "W", "W", "W", "W", "W", "W", "W", "W", "Ru", "W", "W", "W", "W", "W", "W", "W", "W", "W", "W", "W", "W", "W", "W", "W", "W", "W", "W", "W", "W", "W", "W", "W", "W", "W", "W", "W", "W", "W", "W", "W", "W", "W", "W", "W", "W"], "cell": [[8.96272, 0.0, 0.0], [4.48136, 7.761943, 0.0], [-2.24068, 1.293657, 22.683283]], "positions": [[3.375046, 1.955102, 17.493519], [5.616754, 3.247975, 18.735942], [7.857342, 4.541877, 19.48049], [3.37636, 1.954345, 20.397825], [5.61681, 3.2481, 21.344963], [7.857725, 4.541655, 22.249964], [1.135761, 0.663578, 0.476111], [3.375845, 1.954642, 1.383944], [5.617285, 3.247838, 2.333693], [1.135413, 0.661066, 3.256544], [3.374161, 1.955614, 3.980665], [5.615323, 3.238627, 5.2243], [5.613319, 3.250126, 16.242833], [3.372479, 4.543785, 15.482559], [3.372935, 1.956321, 14.580394], [5.613549, 3.249996, 13.627891], [3.373442, 4.543804, 12.731831], [3.372905, 1.95634, 11.828281], [5.61368, 3.250812, 10.878045], [1.132373, 0.665392, 9.974479], [3.372584, 1.956524, 9.079525], [5.613564, 3.249693, 8.127263], [1.13169, 0.662978, 7.218262], [3.370307, 1.957839, 6.478551], [5.615652, 5.836118, 17.493627], [7.8576, 7.129234, 18.735942], [10.098039, 8.422838, 19.479769], [5.616544, 5.835602, 20.396835], [7.85752, 7.129122, 21.344963], [10.099304, 8.422109, 22.254964], [3.373897, 4.540144, 0.476111], [5.616874, 5.835412, 1.38435], [7.857984, 7.128843, 2.333693], [3.375899, 4.541701, 3.256544], [5.617047, 5.835313, 3.987378], [7.86498, 7.135147, 5.2243], [7.85402, 7.131134, 16.242833], [5.613258, 8.424928, 15.482559], [5.613528, 5.837344, 14.580585], [7.854248, 7.131, 13.627891], [5.613724, 8.424085, 12.731831], [5.613783, 5.837196, 11.827671], [7.853606, 7.130478, 10.878045], [3.370632, 4.542171, 9.974479], [5.613542, 5.837335, 9.079851], [7.854518, 7.131138, 8.127263], [3.37238, 4.543968, 7.218262], [5.613161, 5.837556, 6.473157], [-1.106385, 1.955083, 17.49366], [1.135739, 3.247968, 18.736104], [3.376065, 4.541903, 19.479649], [-1.104957, 1.95366, 20.396796], [1.135383, 3.248174, 21.345133], [3.376438, 4.542645, 22.254972], [5.617142, 0.660628, 0.474084], [7.857901, 1.954551, 1.383591], [10.098418, 3.247991, 2.338842], [5.616725, 0.660869, 3.24775], [7.860356, 1.955203, 3.980168], [10.097756, 3.248373, 5.22247], [1.131935, 3.250164, 16.243211], [7.85405, 4.543778, 15.482636], [7.854183, 1.95634, 14.580337], [1.132167, 3.250031, 13.62742], [7.853983, 4.543817, 12.73185], [7.854716, 1.956314, 11.828237], [1.132342, 3.249929, 10.882361], [5.613711, 0.662609, 9.976084], [7.854852, 1.956519, 9.079907], [1.132238, 3.24999, 8.121272], [5.613254, 0.662872, 7.226861], [7.855991, 1.957638, 6.478701], [1.134347, 5.836146, 17.49366], [3.376299, 7.129009, 18.735679], [5.61668, 8.422762, 19.479649], [1.136295, 5.835621, 20.396796], [3.37613, 7.129105, 21.345621], [5.616224, 8.422069, 22.254972], [7.86018, 4.540238, 0.476292], [10.098312, 5.835057, 1.383591], [12.339131, 7.128944, 2.33342], [7.857911, 4.541548, 3.256725], [10.098974, 5.832605, 3.980168], [12.328951, 7.134821, 5.224157], [3.372625, 7.13113, 16.242602], [10.094661, 8.424789, 15.482579], [10.094903, 5.837382, 14.580337], [3.372844, 7.131003, 13.627854], [10.095034, 8.424574, 12.731112], [10.095192, 5.836932, 11.828237], [3.373865, 7.130414, 10.877995], [7.856723, 4.542234, 9.974423], [10.095082, 5.836712, 9.079907], [3.372701, 7.131086, 8.127408], [7.854131, 4.543731, 7.218468], [10.094684, 5.835167, 6.478701]]}, "relaxed_by_dft_angstrom": {"symbols": ["W", "W", "W", "W", "W", "W", "W", "W", "W", "W", "W", "W", "W", "W", "W", "W", "W", "W", "W", "W", "W", "W", "W", "W", "W", "W", "W", "W", "W", "W", "W", "W", "W", "W", "W", "W", "W", "W", "W", "W", "W", "W", "W", "W", "W", "W", "W", "W", "W", "W", "W", "W", "W", "W", "W", "W", "W", "W", "W", "Ru", "W", "W", "W", "W", "W", "W", "W", "W", "W", "W", "W", "W", "W", "W", "W", "W", "W", "W", "W", "W", "W", "W", "W", "W", "W", "W", "W", "W", "W", "W", "W", "W", "W", "W", "W", "W"], "cell": [[8.96272, 0.0, 0.0], [4.48136, 7.761943, 0.0], [-2.24068, 1.293657, 22.683283]], "positions": [[3.37424, 1.955568, 17.494067], [5.615638, 3.247583, 18.73608], [7.857269, 4.541919, 19.487267], [3.376388, 1.954329, 20.399406], [5.614949, 3.247121, 21.348492], [7.857494, 4.541789, 22.256125], [1.135433, 0.664402, 0.482989], [3.374921, 1.955175, 1.389835], [5.616799, 3.249709, 2.338078], [1.135174, 0.661282, 3.27459], [3.37385, 1.955793, 3.984718], [5.61513, 3.236724, 5.224537], [5.614085, 3.249825, 16.242049], [3.372556, 4.54323, 15.479648], [3.373398, 1.956054, 14.579462], [5.61372, 3.251418, 13.625635], [3.372773, 4.543371, 12.729953], [3.37456, 1.955384, 11.824369], [5.613744, 3.25028, 10.875616], [1.132444, 0.666298, 9.968318], [3.372212, 1.956739, 9.073946], [5.613924, 3.251833, 8.121895], [1.132858, 0.662956, 7.200436], [3.371799, 1.956978, 6.47498], [5.615387, 5.83627, 17.493486], [7.857382, 7.130397, 18.73608], [10.099216, 8.422159, 19.484658], [5.617408, 5.835103, 20.397261], [7.857437, 7.131224, 21.348492], [10.099099, 8.422227, 22.25793], [3.373019, 4.540015, 0.482989], [5.616641, 5.835546, 1.388602], [7.856121, 7.128328, 2.338078], [3.375591, 4.5418, 3.27459], [5.616595, 5.835573, 3.992165], [7.866532, 7.136267, 5.224537], [7.854663, 7.130621, 16.242049], [5.613777, 8.425139, 15.479648], [5.613573, 5.837318, 14.578886], [7.853101, 7.13014, 13.625635], [5.613764, 8.424881, 12.729953], [5.61376, 5.83721, 11.819906], [7.854099, 7.130688, 10.875616], [3.369883, 4.541656, 9.968318], [5.613891, 5.837134, 9.074419], [7.852844, 7.129756, 8.121895], [3.372985, 4.542968, 7.200436], [5.614118, 5.837003, 6.466105], [-1.106701, 1.955874, 17.494284], [1.136461, 3.247551, 18.736956], [3.376064, 4.543161, 19.484845], [-1.105317, 1.954855, 20.397716], [1.137124, 3.247168, 21.348777], [3.37613, 4.542946, 22.257806], [5.616791, 0.660831, 0.479036], [7.858603, 1.955158, 1.389896], [10.09815, 3.248146, 2.337715], [5.616611, 0.660935, 3.25782], [7.859387, 1.956107, 3.984877], [10.095746, 3.249534, 5.226586], [1.1322, 3.250011, 16.242431], [7.855103, 4.54317, 15.479311], [7.854022, 1.955882, 14.579451], [1.132431, 3.249877, 13.624101], [7.8547, 4.543402, 12.73003], [7.852959, 1.955386, 11.824435], [1.132389, 3.249901, 10.877186], [5.613871, 0.662517, 9.971872], [7.855684, 1.956654, 9.073938], [1.132565, 3.2498, 8.12373], [5.61401, 0.662437, 7.216271], [7.856156, 1.956823, 6.475069], [1.133505, 5.836024, 17.494284], [3.376111, 7.129117, 18.736694], [5.615591, 8.422136, 19.484845], [1.135079, 5.835335, 20.397716], [3.375996, 7.129183, 21.351478], [5.61581, 8.422186, 22.257806], [7.860557, 4.540021, 0.482788], [10.098137, 5.834145, 1.389896], [12.340059, 7.128408, 2.338198], [7.85738, 4.541855, 3.274135], [10.097707, 5.832991, 3.984877], [12.326392, 7.136299, 5.22482], [3.373047, 7.130886, 16.242733], [10.095285, 8.424429, 15.479694], [10.095219, 5.83775, 14.579451], [3.374382, 7.130115, 13.625367], [10.095081, 8.424547, 12.73059], [10.095117, 5.838919, 11.824435], [3.373395, 7.130685, 10.87578], [7.857798, 4.541614, 9.968241], [10.095381, 5.835925, 9.073938], [3.374953, 7.129786, 8.121807], [7.855432, 4.54298, 7.200218], [10.095471, 5.835431, 6.475069]]}}, {"cell": "Σ3(111) tilt boundary with one Ru", "site": "in place of one W, 0.0 Å from site 2, 13 neighbours at 2.66–3.24 Å and the next at 3.97", "energy_from_the_grain_eV": -0.764, "k_mesh": [5, 5, 2], "energy_eV": -993611.3136325063, "stress_GPa": [[3.5261, 0.0037, -0.0035], [0.0037, 3.5303, 0.002], [-0.0035, 0.002, 1.222]], "total_site_moment_bohr_magnetons": 0.0, "start_made_by": "relaxation in the learned potential PET-OMat", "start_angstrom": {"symbols": ["W", "W", "W", "W", "W", "W", "W", "W", "W", "Ru", "W", "W", "W", "W", "W", "W", "W", "W", "W", "W", "W", "W", "W", "W", "W", "W", "W", "W", "W", "W", "W", "W", "W", "W", "W", "W", "W", "W", "W", "W", "W", "W", "W", "W", "W", "W", "W", "W", "W", "W", "W", "W", "W", "W", "W", "W", "W", "W", "W", "W", "W", "W", "W", "W", "W", "W", "W", "W", "W", "W", "W", "W", "W", "W", "W", "W", "W", "W", "W", "W", "W", "W", "W", "W", "W", "W", "W", "W", "W", "W", "W", "W", "W", "W", "W", "W"], "cell": [[8.96272, 0.0, 0.0], [4.48136, 7.761943, 0.0], [-2.24068, 1.293657, 22.683283]], "positions": [[3.37494, 1.955054, 17.496038], [5.614365, 3.249547, 18.736999], [7.856463, 4.543291, 19.481377], [3.375367, 1.956102, 20.401238], [5.617047, 3.247998, 21.347083], [7.856676, 4.540095, 22.256654], [1.134672, 0.661269, 0.470582], [3.366819, 1.95022, 1.383333], [5.616095, 3.248547, 2.346028], [1.13412, 0.661589, 3.18726], [3.346307, 1.937618, 3.980652], [5.615209, 3.249059, 5.225557], [5.614321, 3.249572, 16.244474], [3.373286, 4.543434, 15.484853], [3.37366, 1.955898, 14.582218], [5.614386, 3.249535, 13.630121], [3.373932, 4.543061, 12.732972], [3.373959, 1.955662, 11.830447], [5.614591, 3.249415, 10.880885], [1.133242, 0.662095, 9.977014], [3.373614, 1.955589, 9.081687], [5.614484, 3.249478, 8.134094], [1.132797, 0.662351, 7.220446], [3.383104, 1.961664, 6.466322], [5.615715, 5.836191, 17.496038], [7.856673, 7.129578, 18.737808], [10.096358, 8.422902, 19.481377], [5.615023, 5.835298, 20.401238], [7.856581, 7.12963, 21.347169], [10.099232, 8.424316, 22.256654], [3.377444, 4.541033, 0.477453], [5.615841, 5.845642, 1.383333], [7.878184, 7.117159, 2.327712], [3.385181, 4.536566, 3.255506], [5.616498, 5.869707, 3.980652], [7.84856, 7.134262, 5.210192], [7.854615, 7.130766, 16.244717], [5.61405, 8.424357, 15.484645], [5.614344, 5.836878, 14.582218], [7.854974, 7.130559, 13.630021], [5.614555, 8.424066, 12.73267], [5.614699, 5.836736, 11.830447], [7.854893, 7.130605, 10.880407], [3.373164, 4.543504, 9.978075], [5.614588, 5.837072, 9.081687], [7.853293, 7.131529, 8.127298], [3.370415, 4.545091, 7.229756], [5.614073, 5.825817, 6.466322], [-1.106461, 1.955188, 17.497241], [1.136398, 3.249558, 18.73694], [3.375093, 4.54239, 19.483789], [-1.105906, 1.954869, 20.388243], [1.13315, 3.247969, 21.347228], [3.375287, 4.542277, 22.261259], [5.616099, 0.663539, 0.477363], [7.864781, 1.950268, 1.382943], [10.097461, 3.272984, 2.327817], [5.615704, 0.672674, 3.255063], [7.885846, 1.938106, 3.979902], [10.097035, 3.239264, 5.210486], [1.13235, 3.24947, 16.244501], [7.854746, 4.543461, 15.484683], [7.855071, 1.955874, 14.581722], [1.133003, 3.249471, 13.629862], [7.855252, 4.543191, 12.732915], [7.855397, 1.955686, 11.830343], [1.133267, 3.24891, 10.880375], [5.614669, 0.661302, 9.978035], [7.855469, 1.955643, 9.081583], [1.133124, 3.247314, 8.127153], [5.614149, 0.658967, 7.229617], [7.845113, 1.961623, 6.465898], [1.134123, 5.836215, 17.496072], [3.375371, 7.127573, 18.73694], [5.616485, 8.422951, 19.481315], [1.135772, 5.835263, 20.401274], [3.375124, 7.131181, 21.347228], [5.614303, 8.42421, 22.256562], [7.85478, 4.541048, 0.477363], [10.097108, 5.836063, 1.380524], [12.316975, 7.117296, 2.327817], [7.846672, 4.536822, 3.255063], [10.097885, 5.835614, 3.982654], [12.345965, 7.134524, 5.210486], [3.373424, 7.131124, 16.244501], [10.095353, 8.424305, 15.484683], [10.095725, 5.836861, 14.582351], [3.373749, 7.130557, 13.629862], [10.09584, 8.424003, 12.732915], [10.096072, 5.836659, 11.831017], [3.374367, 7.130609, 10.880375], [7.856002, 4.543405, 9.978035], [10.095886, 5.836768, 9.083287], [3.375678, 7.131531, 8.127153], [7.857763, 4.545022, 7.229617], [10.095369, 5.837066, 6.469417]]}, "relaxed_by_dft_angstrom": {"symbols": ["W", "W", "W", "W", "W", "W", "W", "W", "W", "Ru", "W", "W", "W", "W", "W", "W", "W", "W", "W", "W", "W", "W", "W", "W", "W", "W", "W", "W", "W", "W", "W", "W", "W", "W", "W", "W", "W", "W", "W", "W", "W", "W", "W", "W", "W", "W", "W", "W", "W", "W", "W", "W", "W", "W", "W", "W", "W", "W", "W", "W", "W", "W", "W", "W", "W", "W", "W", "W", "W", "W", "W", "W", "W", "W", "W", "W", "W", "W", "W", "W", "W", "W", "W", "W", "W", "W", "W", "W", "W", "W", "W", "W", "W", "W", "W", "W"], "cell": [[8.96272, 0.0, 0.0], [4.48136, 7.761943, 0.0], [-2.24068, 1.293657, 22.683283]], "positions": [[3.374195, 1.954623, 17.496931], [5.612325, 3.250724, 18.734922], [7.856514, 4.545565, 19.484173], [3.375243, 1.955733, 20.400745], [5.621324, 3.245528, 21.34955], [7.856579, 4.537417, 22.26002], [1.134524, 0.661355, 0.488922], [3.367491, 1.950618, 1.384558], [5.61573, 3.248758, 2.345491], [1.134399, 0.661427, 3.224628], [3.344152, 1.937477, 3.972469], [5.615368, 3.248967, 5.233704], [5.615364, 3.248969, 16.244338], [3.373744, 4.543169, 15.484876], [3.373551, 1.956661, 14.581848], [5.614365, 3.249546, 13.628997], [3.373859, 4.543103, 12.732323], [3.373706, 1.955461, 11.826836], [5.614571, 3.249427, 10.881177], [1.13329, 0.662067, 9.968679], [3.372919, 1.955384, 9.077701], [5.61468, 3.249364, 8.136443], [1.133505, 0.661943, 7.196093], [3.391388, 1.965291, 6.458168], [5.615717, 5.837052, 17.496931], [7.856545, 7.129652, 18.736601], [10.094414, 8.421722, 19.484173], [5.615279, 5.83559, 20.400745], [7.856525, 7.129663, 21.347975], [10.101503, 8.425739, 22.26002], [3.377748, 4.540857, 0.480336], [5.615833, 5.844861, 1.384558], [7.879185, 7.11658, 2.330852], [3.384271, 4.537091, 3.255393], [5.615544, 5.871644, 3.972469], [7.832587, 7.143484, 5.209342], [7.854968, 7.130562, 16.243405], [5.614404, 8.424152, 15.482913], [5.61363, 5.83659, 14.581848], [7.85487, 7.130619, 13.628773], [5.614361, 8.424177, 12.730594], [5.614746, 5.837056, 11.826836], [7.854333, 7.130929, 10.877762], [3.372913, 4.543649, 9.976258], [5.614419, 5.837776, 9.077701], [7.853215, 7.131574, 8.123263], [3.372454, 4.543914, 7.227182], [5.615074, 5.816829, 6.458168], [-1.106874, 1.955427, 17.503917], [1.138006, 3.250753, 18.73451], [3.375176, 4.542342, 19.489123], [-1.106061, 1.954957, 20.389867], [1.128923, 3.245606, 21.349576], [3.375166, 4.542348, 22.262525], [5.615819, 0.664436, 0.480353], [7.864176, 1.950617, 1.38432], [10.097095, 3.275041, 2.330806], [5.615645, 0.672208, 3.25543], [7.887237, 1.937303, 3.972164], [10.096409, 3.222203, 5.209306], [1.132301, 3.248733, 16.24383], [7.855257, 4.543077, 15.483578], [7.855366, 1.955704, 14.585377], [1.133178, 3.249248, 13.627556], [7.855103, 4.542933, 12.73269], [7.855386, 1.955692, 11.826953], [1.133124, 3.248385, 10.87826], [5.61463, 0.660884, 9.975612], [7.856529, 1.955032, 9.07793], [1.133469, 3.246809, 8.123305], [5.614978, 0.660013, 7.228322], [7.838332, 1.965538, 6.457857], [1.132908, 5.836917, 17.497696], [3.37514, 7.125583, 18.73451], [5.618682, 8.421683, 19.484405], [1.135233, 5.835574, 20.400633], [3.375056, 7.136022, 21.349576], [5.611615, 8.425763, 22.26003], [7.853863, 4.540843, 0.480353], [10.0972, 5.836009, 1.384314], [12.315011, 7.116584, 2.330806], [7.847046, 4.537107, 3.25543], [10.09712, 5.836055, 3.996782], [12.360427, 7.143597, 5.209306], [3.374037, 7.131534, 16.24383], [10.09594, 8.424055, 15.483578], [10.09664, 5.836332, 14.582315], [3.374029, 7.130517, 13.627556], [10.095988, 8.42426, 12.73269], [10.095691, 5.83688, 11.827772], [3.37475, 7.130995, 10.87826], [7.856345, 4.543648, 9.975612], [10.096391, 5.836476, 9.088126], [3.376288, 7.131485, 8.123305], [7.857273, 4.543782, 7.228322], [10.095929, 5.836743, 6.477134]]}}, {"cell": "clean Σ5(310) tilt boundary", "k_mesh": [4, 3, 2], "energy_eV": -1122879.6833611936, "stress_GPa": [[5.3505, -0.0, -0.0], [-0.0, 3.3657, -0.0], [-0.0, -0.0, 0.2856]], "total_site_moment_bohr_magnetons": 0.0, "start_made_by": "relaxation in the learned potential PET-OMat", "start_angstrom": {"symbols": ["W", "W", "W", "W", "W", "W", "W", "W", "W", "W", "W", "W", "W", "W", "W", "W", "W", "W", "W", "W", "W", "W", "W", "W", "W", "W", "W", "W", "W", "W", "W", "W", "W", "W", "W", "W", "W", "W", "W", "W", "W", "W", "W", "W", "W", "W", "W", "W", "W", "W", "W", "W", "W", "W", "W", "W", "W", "W", "W", "W", "W", "W", "W", "W", "W", "W", "W", "W", "W", "W", "W", "W", "W", "W", "W", "W", "W", "W", "W", "W", "W", "W", "W", "W", "W", "W", "W", "W", "W", "W", "W", "W", "W", "W", "W", "W", "W", "W", "W", "W", "W", "W", "W", "W", "W", "W", "W", "W"], "cell": [[9.5064, 0.0, 0.0], [0.0, 10.020625, -0.0], [0.0, 0.0, 18.675206]], "positions": [[2.373036, 4.049415, 14.532093], [3.667235, 2.016267, 15.774028], [3.725442, 5.015273, 16.673245], [2.123932, 3.023642, 17.701114], [0.545757, 0.999343, 0.038928], [3.714557, 4.023416, 1.012449], [2.123932, 1.999118, 2.02547], [2.141042, 5.017799, 3.053339], [3.667235, 3.006492, 3.952556], [1.078836, 2.016267, 13.290159], [2.605029, 0.00496, 12.390942], [2.622139, 3.023642, 11.363073], [1.031514, 0.999343, 10.350052], [8.953514, 9.033728, 9.376531], [2.622139, 1.999118, 8.363511], [1.020629, 0.007487, 7.335642], [1.078836, 3.006492, 6.436425], [2.373036, 0.973344, 5.19449], [3.957436, 9.059728, 14.532093], [5.251635, 7.02658, 15.774028], [5.309842, 0.00496, 16.673245], [3.708332, 8.033954, 17.701114], [2.130157, 6.009656, 0.038928], [5.298957, 9.033728, 1.012449], [3.708332, 7.00943, 2.02547], [3.725442, 0.007487, 3.053339], [5.251635, 8.016805, 3.952556], [2.663236, 7.02658, 13.290159], [4.189429, 5.015273, 12.390942], [4.206539, 8.033954, 11.363073], [2.615914, 6.009656, 10.350052], [1.031514, 4.023416, 9.376531], [4.206539, 7.00943, 8.363511], [2.605029, 5.017799, 7.335642], [2.663236, 8.016805, 6.436425], [3.957436, 5.983657, 5.19449], [5.541836, 4.049415, 14.532093], [6.836035, 2.016267, 15.774028], [6.894242, 5.015273, 16.673245], [5.292732, 3.023642, 17.701114], [3.714557, 0.999343, 0.038928], [6.883357, 4.023416, 1.012449], [5.292732, 1.999118, 2.02547], [5.309842, 5.017799, 3.053339], [6.836035, 3.006492, 3.952556], [4.247636, 2.016267, 13.290159], [5.773829, 0.00496, 12.390942], [5.790939, 3.023642, 11.363073], [4.200314, 0.999343, 10.350052], [2.615914, 9.033728, 9.376531], [5.790939, 1.999118, 8.363511], [4.189429, 0.007487, 7.335642], [4.247636, 3.006492, 6.436425], [5.541836, 0.973344, 5.19449], [7.126236, 9.059728, 14.532093], [8.420435, 7.02658, 15.774028], [8.478642, 0.00496, 16.673245], [6.877132, 8.033954, 17.701114], [5.298957, 6.009656, 0.038928], [8.467757, 9.033728, 1.012449], [6.877132, 7.00943, 2.02547], [6.894242, 0.007487, 3.053339], [8.420435, 8.016805, 3.952556], [5.832036, 7.02658, 13.290159], [7.358229, 5.015273, 12.390942], [7.375339, 8.033954, 11.363073], [5.784714, 6.009656, 10.350052], [4.200314, 4.023416, 9.376531], [7.375339, 7.00943, 8.363511], [5.773829, 5.017799, 7.335642], [5.832036, 8.016805, 6.436425], [7.126236, 5.983657, 5.19449], [8.710636, 4.049415, 14.532093], [0.498435, 2.016267, 15.774028], [0.556642, 5.015273, 16.673245], [8.461532, 3.023642, 17.701114], [6.883357, 0.999343, 0.038928], [0.545757, 4.023416, 1.012449], [8.461532, 1.999118, 2.02547], [8.478642, 5.017799, 3.053339], [0.498435, 3.006492, 3.952556], [7.416436, 2.016267, 13.290159], [8.942629, 0.00496, 12.390942], [8.959739, 3.023642, 11.363073], [7.369114, 0.999343, 10.350052], [5.784714, 9.033728, 9.376531], [8.959739, 1.999118, 8.363511], [7.358229, 0.007487, 7.335642], [7.416436, 3.006492, 6.436425], [8.710636, 0.973344, 5.19449], [0.788636, 9.059728, 14.532093], [2.082835, 7.02658, 15.774028], [2.141042, 0.00496, 16.673245], [0.539532, 8.033954, 17.701114], [8.467757, 6.009656, 0.038928], [2.130157, 9.033728, 1.012449], [0.539532, 7.00943, 2.02547], [0.556642, 0.007487, 3.053339], [2.082835, 8.016805, 3.952556], [9.000836, 7.02658, 13.290159], [1.020629, 5.015273, 12.390942], [1.037739, 8.033954, 11.363073], [8.953514, 6.009656, 10.350052], [7.369114, 4.023416, 9.376531], [1.037739, 7.00943, 8.363511], [8.942629, 5.017799, 7.335642], [9.000836, 8.016805, 6.436425], [0.788636, 5.983657, 5.19449]]}, "relaxed_by_dft_angstrom": {"symbols": ["W", "W", "W", "W", "W", "W", "W", "W", "W", "W", "W", "W", "W", "W", "W", "W", "W", "W", "W", "W", "W", "W", "W", "W", "W", "W", "W", "W", "W", "W", "W", "W", "W", "W", "W", "W", "W", "W", "W", "W", "W", "W", "W", "W", "W", "W", "W", "W", "W", "W", "W", "W", "W", "W", "W", "W", "W", "W", "W", "W", "W", "W", "W", "W", "W", "W", "W", "W", "W", "W", "W", "W", "W", "W", "W", "W", "W", "W", "W", "W", "W", "W", "W", "W", "W", "W", "W", "W", "W", "W", "W", "W", "W", "W", "W", "W", "W", "W", "W", "W", "W", "W", "W", "W", "W", "W", "W", "W"], "cell": [[9.5064, 0.0, 0.0], [0.0, 10.020625, 0.0], [0.0, 0.0, 18.675206]], "positions": [[2.373036, 4.037517, 14.532093], [3.594431, 2.003115, 15.765223], [3.662428, 5.007804, 16.67887], [2.076861, 3.022158, 17.704202], [0.490946, 1.002311, 0.036377], [3.659746, 4.020448, 1.015001], [2.076861, 2.000601, 2.022382], [2.078028, 5.025268, 3.047714], [3.594431, 3.019645, 3.961361], [1.15164, 2.003115, 13.298964], [2.668043, -0.002508, 12.385317], [2.66921, 3.022158, 11.359985], [1.086325, 1.002311, 10.352604], [9.008325, 9.030761, 9.37398], [2.66921, 2.000601, 8.366599], [1.083643, 0.014955, 7.341267], [1.15164, 3.019645, 6.42762], [2.373036, 0.985242, 5.19449], [3.957436, 9.047829, 14.532093], [5.178831, 7.013427, 15.765223], [5.246828, -0.002508, 16.67887], [3.661261, 8.032471, 17.704202], [2.075346, 6.012623, 0.036377], [5.244146, 9.030761, 1.015001], [3.661261, 7.010914, 2.022382], [3.662428, 0.014955, 3.047714], [5.178831, 8.029957, 3.961361], [2.73604, 7.013427, 13.298964], [4.252443, 5.007804, 12.385317], [4.25361, 8.032471, 11.359985], [2.670725, 6.012623, 10.352604], [1.086325, 4.020448, 9.37398], [4.25361, 7.010914, 8.366599], [2.668043, 5.025268, 7.341267], [2.73604, 8.029957, 6.42762], [3.957436, 5.995555, 5.19449], [5.541836, 4.037517, 14.532093], [6.763231, 2.003115, 15.765223], [6.831228, 5.007804, 16.67887], [5.245661, 3.022158, 17.704202], [3.659746, 1.002311, 0.036377], [6.828546, 4.020448, 1.015001], [5.245661, 2.000601, 2.022382], [5.246828, 5.025268, 3.047714], [6.763231, 3.019645, 3.961361], [4.32044, 2.003115, 13.298964], [5.836843, -0.002508, 12.385317], [5.83801, 3.022158, 11.359985], [4.255125, 1.002311, 10.352604], [2.670725, 9.030761, 9.37398], [5.83801, 2.000601, 8.366599], [4.252443, 0.014955, 7.341267], [4.32044, 3.019645, 6.42762], [5.541836, 0.985242, 5.19449], [7.126236, 9.047829, 14.532093], [8.347631, 7.013427, 15.765223], [8.415628, -0.002508, 16.67887], [6.830061, 8.032471, 17.704202], [5.244146, 6.012623, 0.036377], [8.412946, 9.030761, 1.015001], [6.830061, 7.010914, 2.022382], [6.831228, 0.014955, 3.047714], [8.347631, 8.029957, 3.961361], [5.90484, 7.013427, 13.298964], [7.421243, 5.007804, 12.385317], [7.42241, 8.032471, 11.359985], [5.839525, 6.012623, 10.352604], [4.255125, 4.020448, 9.37398], [7.42241, 7.010914, 8.366599], [5.836843, 5.025268, 7.341267], [5.90484, 8.029957, 6.42762], [7.126236, 5.995555, 5.19449], [8.710636, 4.037517, 14.532093], [0.425631, 2.003115, 15.765223], [0.493628, 5.007804, 16.67887], [8.414461, 3.022158, 17.704202], [6.828546, 1.002311, 0.036377], [0.490946, 4.020448, 1.015001], [8.414461, 2.000601, 2.022382], [8.415628, 5.025268, 3.047714], [0.425631, 3.019645, 3.961361], [7.48924, 2.003115, 13.298964], [9.005643, -0.002508, 12.385317], [9.00681, 3.022158, 11.359985], [7.423925, 1.002311, 10.352604], [5.839525, 9.030761, 9.37398], [9.00681, 2.000601, 8.366599], [7.421243, 0.014955, 7.341267], [7.48924, 3.019645, 6.42762], [8.710636, 0.985242, 5.19449], [0.788636, 9.047829, 14.532093], [2.010031, 7.013427, 15.765223], [2.078028, -0.002508, 16.67887], [0.492461, 8.032471, 17.704202], [8.412946, 6.012623, 0.036377], [2.075346, 9.030761, 1.015001], [0.492461, 7.010914, 2.022382], [0.493628, 0.014955, 3.047714], [2.010031, 8.029957, 3.961361], [9.07364, 7.013427, 13.298964], [1.083643, 5.007804, 12.385317], [1.08481, 8.032471, 11.359985], [9.008325, 6.012623, 10.352604], [7.423925, 4.020448, 9.37398], [1.08481, 7.010914, 8.366599], [9.005643, 5.025268, 7.341267], [9.07364, 8.029957, 6.42762], [0.788636, 5.995555, 5.19449]]}}, {"cell": "Σ5(310) tilt boundary with one Ru", "site": "in place of one W, 0.1 Å from site 1, with like sites only 2.57 Å apart, 6 neighbours at 2.52–2.75 Å and the next at 3.06", "energy_from_the_grain_eV": -1.035, "k_mesh": [4, 3, 2], "energy_eV": -1118373.2396925215, "stress_GPa": [[5.7407, 0.0299, -0.2582], [0.0299, 3.8249, 0.0386], [-0.2582, 0.0386, 0.7905]], "total_site_moment_bohr_magnetons": 0.0, "start_made_by": "relaxation in the learned potential PET-OMat", "start_angstrom": {"symbols": ["W", "W", "W", "W", "W", "W", "W", "W", "W", "W", "W", "W", "W", "W", "W", "W", "W", "W", "W", "W", "W", "W", "W", "W", "W", "W", "W", "W", "W", "W", "W", "W", "W", "W", "W", "W", "W", "W", "W", "W", "W", "W", "W", "W", "W", "W", "W", "W", "W", "W", "W", "W", "W", "W", "W", "W", "W", "W", "W", "W", "W", "W", "W", "W", "W", "W", "W", "W", "W", "W", "W", "W", "W", "W", "W", "W", "W", "W", "W", "W", "W", "W", "W", "W", "W", "W", "W", "W", "W", "W", "W", "Ru", "W", "W", "W", "W", "W", "W", "W", "W", "W", "W", "W", "W", "W", "W", "W", "W"], "cell": [[9.5064, 0.0, 0.0], [0.0, 10.020625, 0.0], [0.0, 0.0, 18.675206]], "positions": [[2.37131, 4.034802, 14.553444], [3.607887, 1.997611, 15.772137], [3.694492, 4.996596, 16.675032], [2.091346, 3.026991, 17.701759], [0.505323, 1.003352, 0.036395], [3.67489, 4.021308, 1.012764], [2.088215, 2.003274, 2.022434], [2.087252, 5.028644, 3.046872], [3.602647, 3.022324, 3.962655], [1.137394, 2.005189, 13.302459], [2.651592, -0.004181, 12.397579], [2.656894, 3.026155, 11.366977], [1.075538, 1.001122, 10.360281], [8.998703, 9.030935, 9.383104], [2.65951, 2.002005, 8.373706], [1.077278, 0.015607, 7.348088], [1.144479, 3.021602, 6.432954], [2.375275, 0.988417, 5.200053], [3.970514, 9.089986, 14.528275], [5.186996, 7.026514, 15.769953], [5.261364, -0.005708, 16.687986], [3.676693, 8.027067, 17.704545], [2.093641, 6.015582, 0.031988], [5.261182, 9.034169, 1.025294], [3.67434, 7.012993, 2.021121], [3.669935, 0.017063, 3.050539], [5.186103, 8.030786, 3.966484], [2.68536, 7.001491, 13.390732], [4.22507, 5.024613, 12.407585], [4.228464, 8.030141, 11.386935], [2.656812, 6.018257, 10.376074], [1.074926, 4.022336, 9.381633], [4.242001, 7.01367, 8.377782], [2.660143, 5.027671, 7.351949], [2.728856, 8.030441, 6.434373], [3.959012, 5.996714, 5.199361], [5.539405, 4.041373, 14.54249], [6.777644, 2.004938, 15.771014], [6.857838, 5.017553, 16.672449], [5.263711, 3.020425, 17.707651], [3.672364, 0.999358, 0.036273], [6.844328, 4.024482, 1.012639], [5.256958, 2.003831, 2.026528], [5.255464, 5.028642, 3.048998], [6.772796, 3.023105, 3.962045], [4.305088, 2.009316, 13.303501], [5.824006, 0.002133, 12.392098], [5.823657, 3.02619, 11.367067], [4.242664, 1.002611, 10.361531], [2.659906, 9.029635, 9.386752], [5.827578, 2.002567, 8.373503], [4.244686, 0.015757, 7.348686], [4.311938, 3.021943, 6.434382], [5.543878, 0.99033, 5.201407], [7.124331, 9.05302, 14.539939], [8.38759, 7.029173, 15.769316], [8.433078, -0.002923, 16.680817], [6.845823, 8.033516, 17.70541], [5.259481, 6.01409, 0.03295], [8.423232, 9.03558, 1.02243], [6.843215, 7.012169, 2.022086], [6.838794, 0.017339, 3.050626], [8.355907, 8.032037, 3.964928], [5.884775, 7.017313, 13.304548], [7.402635, 5.009098, 12.390796], [7.404975, 8.036553, 11.362055], [5.822743, 6.015912, 10.36289], [4.242726, 4.024099, 9.384799], [7.411318, 7.012759, 8.373613], [5.828191, 5.027378, 7.348555], [5.896748, 8.031153, 6.435333], [7.128443, 5.998151, 5.198938], [8.714157, 4.046584, 14.542762], [0.439243, 2.002541, 15.770749], [0.536709, 5.031722, 16.655281], [8.430014, 3.024716, 17.705357], [6.84366, 1.004914, 0.039181], [0.505649, 4.025132, 1.007369], [8.426315, 2.004502, 2.025602], [8.426164, 5.029402, 3.047857], [0.436008, 3.023437, 3.960923], [7.476608, 2.006373, 13.301841], [8.994805, -0.002538, 12.395263], [8.993902, 3.022983, 11.364838], [7.411289, 1.003859, 10.356645], [5.824879, 9.0316, 9.383528], [8.997594, 2.002011, 8.372644], [7.413923, 0.015681, 7.346502], [7.480855, 3.021904, 6.433687], [8.714091, 0.990561, 5.20068], [0.790314, 9.050592, 14.530083], [2.06422, 7.019131, 15.818841], [2.092363, -0.022314, 16.672093], [0.50822, 8.037628, 17.707719], [8.433762, 6.015557, 0.029433], [2.088449, 9.030115, 1.012901], [0.505076, 7.01418, 2.019834], [0.502382, 0.017512, 3.049744], [2.018575, 8.030649, 3.962283], [9.035292, 7.01427, 13.288513], [1.065302, 5.012208, 12.395235], [1.076902, 8.027243, 11.377384], [8.994862, 6.013273, 10.35724], [7.411266, 4.02289, 9.380546], [1.075437, 7.012291, 8.375429], [8.998014, 5.026766, 7.346683], [9.066881, 8.031023, 6.434582], [0.791369, 5.997916, 5.198419]]}, "relaxed_by_dft_angstrom": {"symbols": ["W", "W", "W", "W", "W", "W", "W", "W", "W", "W", "W", "W", "W", "W", "W", "W", "W", "W", "W", "W", "W", "W", "W", "W", "W", "W", "W", "W", "W", "W", "W", "W", "W", "W", "W", "W", "W", "W", "W", "W", "W", "W", "W", "W", "W", "W", "W", "W", "W", "W", "W", "W", "W", "W", "W", "W", "W", "W", "W", "W", "W", "W", "W", "W", "W", "W", "W", "W", "W", "W", "W", "W", "W", "W", "W", "W", "W", "W", "W", "W", "W", "W", "W", "W", "W", "W", "W", "W", "W", "W", "W", "Ru", "W", "W", "W", "W", "W", "W", "W", "W", "W", "W", "W", "W", "W", "W", "W", "W"], "cell": [[9.5064, 0.0, 0.0], [0.0, 10.020625, 0.0], [0.0, 0.0, 18.675206]], "positions": [[2.362371, 4.048175, 14.559611], [3.604243, 1.995476, 15.768327], [3.691671, 4.993347, 16.683041], [2.080884, 3.024477, 17.699562], [0.499238, 1.003772, 0.03775], [3.667006, 4.020283, 1.015029], [2.081323, 2.001643, 2.023372], [2.083475, 5.028207, 3.043022], [3.59696, 3.020774, 3.964567], [1.145713, 2.009337, 13.302751], [2.655828, -0.003718, 12.393851], [2.663518, 3.025465, 11.365893], [1.082232, 1.00233, 10.359478], [9.004427, 9.031362, 9.383494], [2.667069, 2.00197, 8.372664], [1.082504, 0.016647, 7.348056], [1.1526, 3.020979, 6.432801], [2.374047, 0.985493, 5.200863], [3.981148, 9.100167, 14.513845], [5.177795, 7.026372, 15.768339], [5.25488, -0.006813, 16.692768], [3.667328, 8.029337, 17.700107], [2.088007, 6.013825, 0.031657], [5.253712, 9.03186, 1.024842], [3.66801, 7.01193, 2.021428], [3.662365, 0.016707, 3.049361], [5.174193, 8.028464, 3.972329], [2.684233, 7.007561, 13.374859], [4.228917, 5.023079, 12.411257], [4.23845, 8.029686, 11.384439], [2.66399, 6.016121, 10.373864], [1.082276, 4.02255, 9.379937], [4.250309, 7.014116, 8.3777], [2.665559, 5.027863, 7.352599], [2.735397, 8.03028, 6.434159], [3.956283, 5.991656, 5.19727], [5.533728, 4.038975, 14.545182], [6.772089, 2.002549, 15.770692], [6.855276, 5.018727, 16.672755], [5.255005, 3.021545, 17.705557], [3.664585, 0.998226, 0.034919], [6.838554, 4.023531, 1.012992], [5.250958, 2.00308, 2.027643], [5.252131, 5.026496, 3.050514], [6.768402, 3.018686, 3.961352], [4.307567, 2.013776, 13.301772], [5.829639, 0.003053, 12.391552], [5.832034, 3.026213, 11.366985], [4.250133, 1.004896, 10.35983], [2.665728, 9.031175, 9.384976], [5.835622, 2.001961, 8.371543], [4.251065, 0.015972, 7.348855], [4.318984, 3.021395, 6.43372], [5.544399, 0.985761, 5.200241], [7.125771, 9.056817, 14.540468], [8.374523, 7.027818, 15.772602], [8.428007, -0.005178, 16.682186], [6.836423, 8.031274, 17.70453], [5.251902, 6.012096, 0.033852], [8.417247, 9.035343, 1.022219], [6.836264, 7.011202, 2.025505], [6.831759, 0.017732, 3.047413], [8.34732, 8.031683, 3.969531], [5.892665, 7.014572, 13.304325], [7.41002, 5.008963, 12.394733], [7.414019, 8.036458, 11.366094], [5.829167, 6.015545, 10.365217], [4.250278, 4.025578, 9.385544], [7.418477, 7.013019, 8.374688], [5.833233, 5.027902, 7.349405], [5.902828, 8.029962, 6.436183], [7.125547, 5.992896, 5.1976], [8.711695, 4.044399, 14.545991], [0.433435, 1.998823, 15.771684], [0.548215, 5.044811, 16.649651], [8.423004, 3.024388, 17.701938], [6.838605, 1.005025, 0.036763], [0.499331, 4.026758, 1.006499], [8.42069, 2.003944, 2.025401], [8.421349, 5.027735, 3.048665], [0.431087, 3.021914, 3.96241], [7.481771, 2.007366, 13.30329], [9.002028, -0.001941, 12.39585], [8.999852, 3.022642, 11.366214], [7.417356, 1.003415, 10.35658], [5.832604, 9.032356, 9.383388], [9.004021, 2.001805, 8.372457], [7.419945, 0.016794, 7.344759], [7.487663, 3.024776, 6.433839], [8.709764, 0.988368, 5.198635], [0.787824, 9.050144, 14.530688], [2.073996, 7.041968, 15.820517], [2.084487, -0.017716, 16.675855], [0.49738, 8.038338, 17.713005], [8.4296, 6.016086, 0.029082], [2.080963, 9.026894, 1.012505], [0.499226, 7.012349, 2.022151], [0.494051, 0.016761, 3.049343], [2.008223, 8.029881, 3.966867], [9.045698, 7.006854, 13.293205], [1.070053, 5.007873, 12.389109], [1.081869, 8.029145, 11.377244], [8.999958, 6.012991, 10.35793], [7.418355, 4.023061, 9.381848], [1.082767, 7.012294, 8.375097], [9.002808, 5.028005, 7.347286], [9.073783, 8.028937, 6.434355], [0.791137, 5.994735, 5.199847]]}}, {"cell": "Σ5(310) tilt boundary with one Ru", "site": "in place of one W, 0.1 Å from site 2, 14 neighbours at 2.63–3.38 Å and the next at 4.18", "energy_from_the_grain_eV": -0.671, "k_mesh": [4, 3, 2], "energy_eV": -1118372.8766971063, "stress_GPa": [[5.6788, 0.0, -0.0319], [0.0, 3.6927, 0.0], [-0.0319, 0.0, 0.7524]], "total_site_moment_bohr_magnetons": 0.0, "start_made_by": "relaxation in the learned potential PET-OMat", "start_angstrom": {"symbols": ["W", "W", "W", "W", "W", "W", "W", "W", "W", "W", "W", "W", "W", "W", "W", "W", "W", "W", "W", "W", "W", "W", "W", "W", "W", "W", "W", "W", "W", "W", "W", "W", "W", "W", "W", "W", "W", "W", "W", "W", "W", "W", "W", "W", "W", "W", "W", "W", "W", "W", "W", "W", "W", "W", "W", "W", "W", "W", "W", "W", "W", "W", "W", "W", "W", "W", "W", "W", "W", "W", "W", "Ru", "W", "W", "W", "W", "W", "W", "W", "W", "W", "W", "W", "W", "W", "W", "W", "W", "W", "W", "W", "W", "W", "W", "W", "W", "W", "W", "W", "W", "W", "W", "W", "W", "W", "W", "W", "W"], "cell": [[9.5064, 0.0, 0.0], [0.0, 10.020625, 0.0], [0.0, 0.0, 18.675206]], "positions": [[2.374177, 4.039824, 14.537869], [3.595595, 2.005615, 15.770611], [3.662248, 5.010051, 16.685102], [2.076697, 3.024655, 17.712959], [0.490816, 1.003502, 0.045214], [3.658909, 4.021178, 1.020538], [2.075796, 2.001935, 2.031059], [2.0757, 5.030353, 3.05573], [3.594977, 3.028801, 3.967848], [1.152759, 2.005615, 13.305128], [2.670204, -3.7e-05, 12.388459], [2.671656, 3.024655, 11.362779], [1.089651, 1.004282, 10.357691], [9.011222, 9.033254, 9.378307], [2.672557, 2.001935, 8.369472], [1.085936, 0.020129, 7.34552], [1.153377, 3.028801, 6.432684], [2.374177, 0.99065, 5.200266], [3.958741, 9.05144, 14.537643], [5.179268, 7.016365, 15.771165], [5.247428, 8.7e-05, 16.686138], [3.660667, 8.034313, 17.711731], [2.072903, 6.014758, 0.046033], [5.243531, 9.033254, 1.022225], [3.658756, 7.012114, 2.031476], [3.662418, 0.020129, 3.055011], [5.172775, 8.033736, 3.963721], [2.738254, 7.016594, 13.304177], [4.254834, 5.010212, 12.389885], [4.25668, 8.033963, 11.361888], [2.67545, 6.014758, 10.354499], [1.089444, 4.021178, 9.379994], [4.265811, 7.012607, 8.361929], [2.672654, 5.030353, 7.344801], [2.737855, 8.030819, 6.432118], [3.973454, 6.007095, 5.210058], [5.543174, 4.040014, 14.537916], [6.764926, 2.005981, 15.771592], [6.831287, 5.010272, 16.68724], [5.246522, 3.024581, 17.713247], [3.658703, 1.004282, 0.042841], [6.830662, 4.024534, 1.029084], [5.245756, 2.00414, 2.032409], [5.239841, 5.032728, 3.059055], [6.756223, 3.025149, 3.968415], [4.322183, 2.005565, 13.304154], [5.838826, -0.000383, 12.387515], [5.839869, 3.024797, 11.361448], [4.257537, 1.003502, 10.355318], [2.675073, 9.031711, 9.374882], [5.841845, 2.005513, 8.366782], [4.256131, 0.015729, 7.339231], [4.329596, 3.030468, 6.434198], [5.542767, 0.990589, 5.200571], [7.127377, 9.051632, 14.537869], [8.348209, 7.016472, 15.772273], [8.415929, -0.000383, 16.688222], [6.830142, 8.034656, 17.711947], [5.242975, 6.013657, 0.044992], [8.411865, 9.031805, 1.029029], [6.825421, 7.016043, 2.027297], [6.834003, 0.015532, 3.059321], [8.325354, 8.021914, 3.975649], [5.906546, 7.016472, 13.303465], [7.423467, 5.010272, 12.388497], [7.424611, 8.034656, 11.36379], [5.841821, 6.013424, 10.352337], [4.256795, 4.02223, 9.377036], [7.429332, 7.016043, 8.373234], [5.853807, 5.03468, 7.3271], [5.9294, 8.021914, 6.424883], [7.127377, 5.942094, 5.200266], [8.711581, 4.040014, 14.537821], [0.426172, 2.005565, 15.771584], [0.49352, 5.010212, 16.685853], [8.414884, 3.024797, 17.714289], [6.828554, 1.004506, 0.045235], [0.491558, 4.02223, 1.023497], [8.412908, 2.005513, 2.033749], [8.400948, 5.03468, 3.073432], [0.418759, 3.030468, 3.966335], [7.489828, 2.005981, 13.304146], [9.007326, 8.7e-05, 12.389599], [9.008231, 3.024581, 11.36249], [7.4262, 1.004506, 10.355297], [5.842888, 9.031805, 9.371503], [9.008998, 2.00414, 8.368122], [7.420751, 0.015532, 7.34121], [7.498531, 3.025149, 6.432118], [8.711987, 0.990589, 5.19996], [0.789614, 9.05144, 14.538094], [2.0101, 7.016594, 15.771562], [2.07815, -3.7e-05, 16.687279], [0.491673, 8.033963, 17.713849], [8.412933, 6.013424, 0.048195], [2.07328, 9.031711, 1.02565], [0.482542, 7.012607, 2.038602], [0.492223, 0.015729, 3.0613], [2.010499, 8.030819, 3.968414], [9.075486, 7.016365, 13.304573], [1.086107, 5.010051, 12.390635], [1.087687, 8.034313, 11.364006], [9.011779, 6.013657, 10.35554], [7.424091, 4.024534, 9.371448], [1.089597, 7.012114, 8.369055], [9.014913, 5.032728, 7.341476], [9.08198, 8.033736, 6.436811], [0.7749, 6.007095, 5.190473]]}, "relaxed_by_dft_angstrom": {"symbols": ["W", "W", "W", "W", "W", "W", "W", "W", "W", "W", "W", "W", "W", "W", "W", "W", "W", "W", "W", "W", "W", "W", "W", "W", "W", "W", "W", "W", "W", "W", "W", "W", "W", "W", "W", "W", "W", "W", "W", "W", "W", "W", "W", "W", "W", "W", "W", "W", "W", "W", "W", "W", "W", "W", "W", "W", "W", "W", "W", "W", "W", "W", "W", "W", "W", "W", "W", "W", "W", "W", "W", "Ru", "W", "W", "W", "W", "W", "W", "W", "W", "W", "W", "W", "W", "W", "W", "W", "W", "W", "W", "W", "W", "W", "W", "W", "W", "W", "W", "W", "W", "W", "W", "W", "W", "W", "W", "W", "W"], "cell": [[9.5064, 0.0, 0.0], [0.0, 10.020625, 0.0], [0.0, 0.0, 18.675206]], "positions": [[2.374177, 4.042237, 14.537869], [3.590637, 2.005975, 15.770998], [3.657513, 5.009648, 16.686404], [2.071392, 3.023967, 17.713402], [0.485325, 1.004587, 0.046299], [3.656081, 4.021991, 1.022935], [2.071424, 2.001695, 2.032296], [2.075316, 5.031887, 3.058397], [3.595603, 3.028004, 3.96845], [1.157717, 2.005975, 13.30474], [2.675316, 0.000788, 12.386329], [2.676962, 3.023967, 11.362335], [1.094632, 1.006494, 10.3565], [9.016269, 9.035265, 9.377034], [2.67693, 2.001695, 8.368236], [1.089696, 0.020094, 7.344504], [1.152751, 3.028004, 6.432082], [2.374177, 0.990766, 5.200266], [3.959408, 9.051511, 14.537543], [5.172953, 7.016073, 15.771529], [5.24278, 8.4e-05, 16.688033], [3.655114, 8.035037, 17.71138], [2.068606, 6.016304, 0.047488], [5.238485, 9.035265, 1.023498], [3.652712, 7.012646, 2.031591], [3.658658, 0.020094, 3.056028], [5.160904, 8.037507, 3.967917], [2.743098, 7.016858, 13.303663], [4.259442, 5.010643, 12.388704], [4.262506, 8.034525, 11.363017], [2.679748, 6.016304, 10.353044], [1.092273, 4.021991, 9.377596], [4.270924, 7.012311, 8.36182], [2.673037, 5.031887, 7.342134], [2.742773, 8.030371, 6.430061], [3.974271, 6.007627, 5.215362], [5.543563, 4.042902, 14.536611], [6.758794, 2.006173, 15.770967], [6.826789, 5.009526, 16.687868], [5.240886, 3.024433, 17.712879], [3.653722, 1.006494, 0.044031], [6.828492, 4.026976, 1.029629], [5.242817, 2.006636, 2.034767], [5.242586, 5.038853, 3.057697], [6.760043, 3.027271, 3.970205], [4.32769, 2.005445, 13.305634], [5.843847, -0.000852, 12.384958], [5.845328, 3.024579, 11.363565], [4.263029, 1.004587, 10.354232], [2.679442, 9.032578, 9.375214], [5.845833, 2.005197, 8.368391], [4.262982, 0.014902, 7.337338], [4.331808, 3.031069, 6.433058], [5.544739, 0.996823, 5.207227], [7.127377, 9.05637, 14.537869], [8.340052, 7.017636, 15.769287], [8.410907, -0.000852, 16.69078], [6.824688, 8.033908, 17.715587], [5.237817, 6.015525, 0.045661], [8.407069, 9.031813, 1.033687], [6.818709, 7.018557, 2.033054], [6.832485, 0.012822, 3.064771], [8.320938, 8.007281, 3.984426], [5.914701, 7.017636, 13.306451], [7.427965, 5.009526, 12.38787], [7.430066, 8.033908, 11.360151], [5.847012, 6.01507, 10.354717], [4.259139, 4.021199, 9.378113], [7.436045, 7.018557, 8.367477], [5.854637, 5.036806, 7.341237], [5.933816, 8.007281, 6.416106], [7.127377, 5.881239, 5.200266], [8.711191, 4.042902, 14.539127], [0.420663, 2.005445, 15.770103], [0.488912, 5.010643, 16.687034], [8.409426, 3.024579, 17.712172], [6.823466, 1.005905, 0.046739], [0.489215, 4.021199, 1.022418], [8.40892, 2.005197, 2.032141], [8.400116, 5.036806, 3.059295], [0.416545, 3.031069, 3.967474], [7.49596, 2.006173, 13.304771], [9.011974, 8.4e-05, 12.387704], [9.013868, 3.024433, 11.362859], [7.431288, 1.005905, 10.353793], [5.847685, 9.031813, 9.366845], [9.011936, 2.006636, 8.365765], [7.422269, 0.012822, 7.33576], [7.494711, 3.027271, 6.430327], [8.710014, 0.996823, 5.193305], [0.788946, 9.051511, 14.538195], [2.005256, 7.016858, 15.772074], [2.073038, 0.000788, 16.689408], [0.485848, 8.034525, 17.71272], [8.407742, 6.01507, 0.045815], [2.068912, 9.032578, 1.025318], [0.47743, 7.012311, 2.038712], [0.485372, 0.014902, 3.063194], [2.005581, 8.030371, 3.970471], [9.081801, 7.016073, 13.304208], [1.090841, 5.009648, 12.389333], [1.09324, 8.035037, 11.364358], [9.016937, 6.015525, 10.354871], [7.426262, 4.026976, 9.370903], [1.095641, 7.012646, 8.368941], [9.012168, 5.038853, 7.342835], [9.093849, 8.037507, 6.432615], [0.774083, 6.007627, 5.18517]]}}, {"cell": "Σ5(310) tilt boundary with one Ru", "site": "in place of one W, 0.1 Å from site 3, 13 neighbours at 2.67–3.19 Å and the next at 4.16", "energy_from_the_grain_eV": -0.65, "k_mesh": [4, 3, 2], "energy_eV": -1118372.8571150468, "stress_GPa": [[5.8139, -0.0562, -0.0671], [-0.0562, 3.8106, 0.2202], [-0.0671, 0.2202, 0.5687]], "total_site_moment_bohr_magnetons": 0.0, "start_made_by": "relaxation in the learned potential PET-OMat", "start_angstrom": {"symbols": ["W", "W", "W", "W", "W", "W", "W", "W", "W", "W", "W", "W", "W", "W", "W", "W", "W", "W", "W", "W", "W", "W", "W", "W", "W", "W", "W", "W", "W", "W", "W", "W", "W", "W", "W", "W", "W", "W", "W", "W", "W", "W", "W", "W", "W", "W", "W", "W", "W", "W", "W", "W", "W", "W", "W", "W", "W", "W", "W", "W", "W", "Ru", "W", "W", "W", "W", "W", "W", "W", "W", "W", "W", "W", "W", "W", "W", "W", "W", "W", "W", "W", "W", "W", "W", "W", "W", "W", "W", "W", "W", "W", "W", "W", "W", "W", "W", "W", "W", "W", "W", "W", "W", "W", "W", "W", "W", "W", "W"], "cell": [[9.5064, 0.0, 0.0], [0.0, 10.020625, 0.0], [0.0, 0.0, 18.675206]], "positions": [[2.374286, 4.041461, 14.540162], [3.595817, 2.010568, 15.771533], [3.661765, 5.015653, 16.68545], [2.076287, 3.031816, 17.712748], [0.487625, 1.010724, 0.043668], [3.656111, 4.036693, 1.021599], [2.071655, 2.008723, 2.028401], [2.077264, 5.03497, 3.056964], [3.595714, 3.016931, 3.960818], [1.154449, 2.002869, 13.30501], [2.670686, -0.002869, 12.39053], [2.673752, 3.019085, 11.364299], [1.091066, 0.999054, 10.356128], [9.013366, 9.025493, 9.378314], [2.676767, 1.99642, 8.367445], [1.086789, 0.009434, 7.344793], [1.161579, 3.019547, 6.428681], [2.383359, 0.980609, 5.198942], [3.959567, 9.051287, 14.538091], [5.181194, 7.021765, 15.77402], [5.245545, 0.004451, 16.688248], [3.658003, 8.038821, 17.709303], [2.0723, 6.023934, 0.048364], [5.239367, 9.039859, 1.019573], [3.656351, 7.024607, 2.037794], [3.674249, 0.026933, 3.045617], [5.163416, 8.04738, 3.980669], [2.739096, 7.012674, 13.305527], [4.255311, 5.006369, 12.389968], [4.257643, 8.029544, 11.366671], [2.674709, 6.007527, 10.358515], [1.092316, 4.015494, 9.377026], [4.255059, 7.002783, 8.376521], [2.677412, 5.017658, 7.346045], [2.73771, 8.024975, 6.43539], [3.960462, 5.999515, 5.200947], [5.54365, 4.04184, 14.539765], [6.764328, 2.01117, 15.772458], [6.83049, 5.01575, 16.688881], [5.245729, 3.032649, 17.711262], [3.659741, 1.010929, 0.042176], [6.827396, 4.030094, 1.025865], [5.229862, 2.028301, 2.016377], [5.252136, 5.033079, 3.063913], [6.760543, 2.98619, 3.956799], [4.323524, 2.002863, 13.305514], [5.83961, -0.003098, 12.390634], [5.842636, 3.018589, 11.364416], [4.259498, 0.998152, 10.357512], [2.674159, 9.025819, 9.381233], [5.845698, 1.994175, 8.367454], [4.25735, 0.00874, 7.347626], [4.340577, 3.000171, 6.419735], [5.565578, 0.91695, 5.203666], [7.127484, 9.052306, 14.540034], [8.348287, 7.021491, 15.773599], [8.413891, 0.005154, 16.685948], [6.829533, 8.044012, 17.715471], [5.242868, 6.024687, 0.049602], [8.424556, 9.032987, 1.006335], [6.820806, 7.034382, 2.033719], [6.820641, 0.055101, 2.988049], [8.292362, 8.08174, 3.973694], [5.907944, 7.01219, 13.306322], [7.424519, 5.006447, 12.390017], [7.426643, 8.029503, 11.366894], [5.844278, 6.007283, 10.358818], [4.26144, 4.013648, 9.376484], [7.428701, 7.004351, 8.374392], [5.844038, 5.016724, 7.345347], [5.898952, 8.016206, 6.44081], [7.131351, 6.007034, 5.198145], [8.711836, 4.042183, 14.540006], [0.425361, 2.011245, 15.771564], [0.492929, 5.016132, 16.686185], [8.414454, 3.031657, 17.713172], [6.827697, 1.010426, 0.047604], [0.490307, 4.036025, 1.022846], [8.415584, 2.014115, 2.021474], [8.41187, 5.039134, 3.064476], [0.416814, 3.016765, 3.963214], [7.492021, 2.003169, 13.305826], [9.008302, -0.002931, 12.389965], [9.011595, 3.019461, 11.364751], [7.428989, 0.998156, 10.356549], [5.844083, 9.024614, 9.380385], [9.013398, 1.99672, 8.369492], [7.42423, 0.005164, 7.343102], [7.497767, 3.014812, 6.42337], [8.731431, 0.986522, 5.232812], [0.790599, 9.051697, 14.538045], [2.012424, 7.020714, 15.773325], [2.076578, 0.004736, 16.686404], [0.493229, 8.038819, 17.710617], [8.410499, 6.022784, 0.049209], [2.07658, 9.039354, 1.024656], [0.477505, 7.028765, 2.044123], [0.474267, 0.027904, 3.04763], [1.995254, 8.048323, 3.969737], [9.076361, 7.012896, 13.306321], [1.0864, 5.006672, 12.390537], [1.088614, 8.029839, 11.365806], [9.013488, 6.008023, 10.358175], [7.429741, 4.014216, 9.37702], [1.088388, 7.006077, 8.37024], [9.012537, 5.020464, 7.345402], [9.07333, 8.021745, 6.421453], [0.790582, 5.995712, 5.199788]]}, "relaxed_by_dft_angstrom": {"symbols": ["W", "W", "W", "W", "W", "W", "W", "W", "W", "W", "W", "W", "W", "W", "W", "W", "W", "W", "W", "W", "W", "W", "W", "W", "W", "W", "W", "W", "W", "W", "W", "W", "W", "W", "W", "W", "W", "W", "W", "W", "W", "W", "W", "W", "W", "W", "W", "W", "W", "W", "W", "W", "W", "W", "W", "W", "W", "W", "W", "W", "W", "Ru", "W", "W", "W", "W", "W", "W", "W", "W", "W", "W", "W", "W", "W", "W", "W", "W", "W", "W", "W", "W", "W", "W", "W", "W", "W", "W", "W", "W", "W", "W", "W", "W", "W", "W", "W", "W", "W", "W", "W", "W", "W", "W", "W", "W", "W", "W"], "cell": [[9.5064, 0.0, 0.0], [0.0, 10.020625, 0.0], [0.0, 0.0, 18.675206]], "positions": [[2.371883, 4.048882, 14.541281], [3.59136, 2.011018, 15.769295], [3.661032, 5.016434, 16.686886], [2.072823, 3.034304, 17.709838], [0.484737, 1.013337, 0.043805], [3.654436, 4.03798, 1.023235], [2.066406, 2.010013, 2.024534], [2.075589, 5.035257, 3.060393], [3.592275, 3.015135, 3.962493], [1.159788, 2.005554, 13.306603], [2.672865, -0.003123, 12.390716], [2.676763, 3.018988, 11.362732], [1.093281, 1.000041, 10.356776], [9.016269, 9.025839, 9.379876], [2.680839, 1.996502, 8.364437], [1.088395, 0.009048, 7.346342], [1.165121, 3.014759, 6.426364], [2.390904, 0.974051, 5.196861], [3.959842, 9.054396, 14.536027], [5.179351, 7.02277, 15.775172], [5.240632, 0.006507, 16.690652], [3.653449, 8.040598, 17.709668], [2.069653, 6.02465, 0.051035], [5.241091, 9.045524, 1.025833], [3.656785, 7.026335, 2.039091], [3.676872, 0.030345, 3.044872], [5.161516, 8.048604, 3.982734], [2.743138, 7.012816, 13.310359], [4.257473, 5.00487, 12.387936], [4.259033, 8.028839, 11.368559], [2.677697, 6.006606, 10.356057], [1.094943, 4.015553, 9.372981], [4.255062, 7.000088, 8.376341], [2.679608, 5.01553, 7.337283], [2.733068, 8.026631, 6.436454], [3.961655, 6.007396, 5.206533], [5.54087, 4.044856, 14.539741], [6.760639, 2.010154, 15.774131], [6.82882, 5.018044, 16.687855], [5.242338, 3.035007, 17.709821], [3.657508, 1.014634, 0.042262], [6.823888, 4.035797, 1.027524], [5.226186, 2.033838, 2.015333], [5.252099, 5.033987, 3.065464], [6.752485, 2.97414, 3.957995], [4.327666, 2.005437, 13.305496], [5.842145, -0.003972, 12.390091], [5.846208, 3.018359, 11.363251], [4.260989, 0.998206, 10.358737], [2.675051, 9.024642, 9.382969], [5.849438, 1.992724, 8.367305], [4.257679, 0.007881, 7.355438], [4.347377, 2.987719, 6.411804], [5.582302, 0.874579, 5.217881], [7.125316, 9.053682, 14.540231], [8.347452, 7.022329, 15.773026], [8.409717, 0.006641, 16.686451], [6.824696, 8.045689, 17.715441], [5.238294, 6.026949, 0.049888], [8.421689, 9.033079, 1.007586], [6.820255, 7.038959, 2.035729], [6.835085, 0.070889, 2.96161], [8.28975, 8.078664, 3.987166], [5.910188, 7.01146, 13.307607], [7.426137, 5.005009, 12.388106], [7.429545, 8.028529, 11.369006], [5.846352, 6.006466, 10.358817], [4.263163, 4.013564, 9.3716], [7.429744, 7.001625, 8.376662], [5.844783, 5.014901, 7.342199], [5.895637, 8.016292, 6.445986], [7.129326, 6.017159, 5.189855], [8.709266, 4.046307, 14.540358], [0.420591, 2.012539, 15.769433], [0.490286, 5.018211, 16.686943], [8.410442, 3.03233, 17.712182], [6.826236, 1.014433, 0.044056], [0.487554, 4.037253, 1.024814], [8.410622, 2.01618, 2.025238], [8.409144, 5.037802, 3.065156], [0.413277, 3.011948, 3.963767], [7.495864, 2.005463, 13.307491], [9.010571, -0.002912, 12.390918], [9.01372, 3.018822, 11.364596], [7.431303, 0.997972, 10.3576], [5.846597, 9.022384, 9.382175], [9.015717, 1.997126, 8.368617], [7.423715, 0.000399, 7.346464], [7.496441, 3.01125, 6.424168], [8.734016, 0.976702, 5.224744], [0.789714, 9.048515, 14.535543], [2.010414, 7.021756, 15.778437], [2.07264, 0.007149, 16.68397], [0.488691, 8.041668, 17.71154], [8.405558, 6.025525, 0.048941], [2.075564, 9.040194, 1.023369], [0.476198, 7.028534, 2.044521], [0.47787, 0.026792, 3.046566], [1.996126, 8.046199, 3.968142], [9.078205, 7.011185, 13.305939], [1.088707, 5.005209, 12.387075], [1.091783, 8.029262, 11.36646], [9.015467, 6.007991, 10.356294], [7.431019, 4.013517, 9.375072], [1.091224, 7.004046, 8.369782], [9.012894, 5.018665, 7.340803], [9.066135, 8.020216, 6.425755], [0.793873, 6.001847, 5.200972]]}}, {"cell": "clean Σ5(210) tilt boundary", "k_mesh": [4, 5, 2], "energy_eV": -873348.3189772194, "stress_GPa": [[3.3706, -0.0, -0.0], [-0.0, 5.5311, -0.2072], [-0.0, -0.2072, -0.4242]], "total_site_moment_bohr_magnetons": 0.0, "start_made_by": "relaxation in the learned potential PET-OMat", "start_angstrom": {"symbols": ["W", "W", "W", "W", "W", "W", "W", "W", "W", "W", "W", "W", "W", "W", "W", "W", "W", "W", "W", "W", "W", "W", "W", "W", "W", "W", "W", "W", "W", "W", "W", "W", "W", "W", "W", "W", "W", "W", "W", "W", "W", "W", "W", "W", "W", "W", "W", "W", "W", "W", "W", "W", "W", "W", "W", "W", "W", "W", "W", "W", "W", "W", "W", "W", "W", "W", "W", "W", "W", "W", "W", "W", "W", "W", "W", "W", "W", "W", "W", "W", "W", "W", "W", "W"], "cell": [[9.5064, 0.0, 0.0], [0.0, 7.085652, -0.0], [0.0, 3.306638, 20.520443]], "positions": [[3.970209, 3.600212, 15.519647], [0.779628, 8.123897, 16.835357], [2.358479, 5.814654, 17.08991], [0.761426, 3.705088, 18.057112], [2.355851, 8.637612, 18.879548], [0.770476, 6.485884, 19.421484], [2.352271, 4.395196, 20.117152], [0.767871, 5.997324, 0.43363], [2.354876, 3.906635, 1.129298], [0.771451, 1.754907, 1.671234], [2.345826, 6.687431, 2.49367], [0.774079, 4.577866, 3.460872], [2.364028, 2.268622, 3.715425], [8.723409, 6.792307, 5.031135], [2.373225, 8.440734, 14.781387], [0.788469, 6.260238, 14.281491], [2.377151, 4.167662, 13.43645], [0.790632, 9.103131, 12.713477], [2.374877, 6.957608, 12.073892], [0.790309, 4.85036, 11.343354], [2.374733, 2.725587, 10.60598], [0.790333, 7.666932, 9.944802], [2.374709, 5.542159, 9.207428], [0.790477, 3.434911, 8.47689], [2.375032, 1.289388, 7.837305], [0.792751, 6.224857, 7.114332], [2.372869, 4.132281, 6.269291], [0.788825, 1.951785, 5.769395], [7.139009, 3.600212, 15.519647], [3.948428, 8.123897, 16.835357], [5.527279, 5.814654, 17.08991], [3.930226, 3.705088, 18.057112], [5.524651, 8.637612, 18.879548], [3.939276, 6.485884, 19.421484], [5.521071, 4.395196, 20.117152], [3.936671, 5.997324, 0.43363], [5.523676, 3.906635, 1.129298], [3.940251, 1.754907, 1.671234], [5.514626, 6.687431, 2.49367], [3.942879, 4.577866, 3.460872], [5.532828, 2.268622, 3.715425], [2.385809, 6.792307, 5.031135], [5.542025, 8.440734, 14.781387], [3.957269, 6.260238, 14.281491], [5.545951, 4.167662, 13.43645], [3.959432, 9.103131, 12.713477], [5.543677, 6.957608, 12.073892], [3.959109, 4.85036, 11.343354], [5.543533, 2.725587, 10.60598], [3.959133, 7.666932, 9.944802], [5.543509, 5.542159, 9.207428], [3.959277, 3.434911, 8.47689], [5.543832, 1.289388, 7.837305], [3.961551, 6.224857, 7.114332], [5.541669, 4.132281, 6.269291], [3.957625, 1.951785, 5.769395], [0.801409, 3.600212, 15.519647], [7.117228, 8.123897, 16.835357], [8.696079, 5.814654, 17.08991], [7.099026, 3.705088, 18.057112], [8.693451, 8.637612, 18.879548], [7.108076, 6.485884, 19.421484], [8.689871, 4.395196, 20.117152], [7.105471, 5.997324, 0.43363], [8.692476, 3.906635, 1.129298], [7.109051, 1.754907, 1.671234], [8.683426, 6.687431, 2.49367], [7.111679, 4.577866, 3.460872], [8.701628, 2.268622, 3.715425], [5.554609, 6.792307, 5.031135], [8.710825, 8.440734, 14.781387], [7.126069, 6.260238, 14.281491], [8.714751, 4.167662, 13.43645], [7.128232, 9.103131, 12.713477], [8.712477, 6.957608, 12.073892], [7.127909, 4.85036, 11.343354], [8.712333, 2.725587, 10.60598], [7.127933, 7.666932, 9.944802], [8.712309, 5.542159, 9.207428], [7.128077, 3.434911, 8.47689], [8.712632, 1.289388, 7.837305], [7.130351, 6.224857, 7.114332], [8.710469, 4.132281, 6.269291], [7.126425, 1.951785, 5.769395]]}, "relaxed_by_dft_angstrom": {"symbols": ["W", "W", "W", "W", "W", "W", "W", "W", "W", "W", "W", "W", "W", "W", "W", "W", "W", "W", "W", "W", "W", "W", "W", "W", "W", "W", "W", "W", "W", "W", "W", "W", "W", "W", "W", "W", "W", "W", "W", "W", "W", "W", "W", "W", "W", "W", "W", "W", "W", "W", "W", "W", "W", "W", "W", "W", "W", "W", "W", "W", "W", "W", "W", "W", "W", "W", "W", "W", "W", "W", "W", "W", "W", "W", "W", "W", "W", "W", "W", "W", "W", "W", "W", "W"], "cell": [[9.5064, 0.0, 0.0], [0.0, 7.085652, 0.0], [0.0, 3.306638, 20.520443]], "positions": [[3.996915, 3.588903, 15.539296], [0.775267, 8.171619, 16.817255], [2.34788, 5.810677, 17.122332], [0.736823, 3.701571, 18.064305], [2.341086, 8.6205, 18.886133], [0.757346, 6.487982, 19.422564], [2.335511, 4.38627, 20.125752], [0.751111, 6.006249, 0.42503], [2.341746, 3.904537, 1.128218], [0.756686, 1.772019, 1.664649], [2.321223, 6.690948, 2.486477], [0.76348, 4.581842, 3.42845], [2.359667, 2.2209, 3.733527], [8.750115, 6.803617, 5.011486], [2.380183, 8.383916, 14.762069], [0.794782, 6.221426, 14.262288], [2.389247, 4.145923, 13.441897], [0.799712, 9.100869, 12.711982], [2.382005, 6.95183, 12.055969], [0.797826, 4.84338, 11.342468], [2.383155, 2.723658, 10.603787], [0.798755, 7.668861, 9.946995], [2.382226, 5.549139, 9.208314], [0.797605, 3.440689, 8.494813], [2.384112, 1.29165, 7.8388], [0.804847, 6.246596, 7.108885], [2.379182, 4.171093, 6.288494], [0.795783, 2.008603, 5.788713], [7.165715, 3.588903, 15.539296], [3.944067, 8.171619, 16.817255], [5.51668, 5.810677, 17.122332], [3.905623, 3.701571, 18.064305], [5.509886, 8.6205, 18.886133], [3.926146, 6.487982, 19.422564], [5.504311, 4.38627, 20.125752], [3.919911, 6.006249, 0.42503], [5.510546, 3.904537, 1.128218], [3.925486, 1.772019, 1.664649], [5.490023, 6.690948, 2.486477], [3.93228, 4.581842, 3.42845], [5.528467, 2.2209, 3.733527], [2.412515, 6.803617, 5.011486], [5.548983, 8.383916, 14.762069], [3.963582, 6.221426, 14.262288], [5.558047, 4.145923, 13.441897], [3.968512, 9.100869, 12.711982], [5.550805, 6.95183, 12.055969], [3.966626, 4.84338, 11.342468], [5.551955, 2.723658, 10.603787], [3.967555, 7.668861, 9.946995], [5.551026, 5.549139, 9.208314], [3.966405, 3.440689, 8.494813], [5.552912, 1.29165, 7.8388], [3.973647, 6.246596, 7.108885], [5.547982, 4.171093, 6.288494], [3.964583, 2.008603, 5.788713], [0.828115, 3.588903, 15.539296], [7.112867, 8.171619, 16.817255], [8.68548, 5.810677, 17.122332], [7.074423, 3.701571, 18.064305], [8.678686, 8.6205, 18.886133], [7.094946, 6.487982, 19.422564], [8.673111, 4.38627, 20.125752], [7.088711, 6.006249, 0.42503], [8.679346, 3.904537, 1.128218], [7.094286, 1.772019, 1.664649], [8.658823, 6.690948, 2.486477], [7.10108, 4.581842, 3.42845], [8.697267, 2.2209, 3.733527], [5.581315, 6.803617, 5.011486], [8.717783, 8.383916, 14.762069], [7.132382, 6.221426, 14.262288], [8.726847, 4.145923, 13.441897], [7.137312, 9.100869, 12.711982], [8.719605, 6.95183, 12.055969], [7.135426, 4.84338, 11.342468], [8.720755, 2.723658, 10.603787], [7.136355, 7.668861, 9.946995], [8.719826, 5.549139, 9.208314], [7.135205, 3.440689, 8.494813], [8.721712, 1.29165, 7.8388], [7.142447, 6.246596, 7.108885], [8.716782, 4.171093, 6.288494], [7.133383, 2.008603, 5.788713]]}}, {"cell": "Σ5(210) tilt boundary with one Ru", "site": "in place of one W, 0.2 Å from site 2, 12 neighbours at 2.53–3.20 Å and the next at 4.18", "energy_from_the_grain_eV": -1.842, "k_mesh": [4, 5, 2], "energy_eV": -868842.6745492996, "stress_GPa": [[4.4476, -0.0074, -0.198], [-0.0074, 5.399, 0.2724], [-0.198, 0.2724, 0.5937]], "total_site_moment_bohr_magnetons": 0.0, "start_made_by": "relaxation in the learned potential PET-OMat", "start_angstrom": {"symbols": ["W", "W", "W", "W", "W", "W", "W", "W", "W", "W", "W", "W", "W", "W", "W", "W", "W", "W", "W", "W", "W", "W", "W", "W", "W", "W", "W", "W", "W", "W", "W", "W", "W", "W", "W", "W", "W", "W", "W", "W", "W", "W", "W", "W", "W", "W", "W", "W", "W", "W", "W", "W", "W", "W", "W", "W", "W", "W", "W", "W", "W", "W", "W", "W", "W", "W", "W", "W", "Ru", "W", "W", "W", "W", "W", "W", "W", "W", "W", "W", "W", "W", "W", "W", "W"], "cell": [[9.5064, 0.0, 0.0], [0.0, 7.085652, 0.0], [0.0, 3.306638, 20.520443]], "positions": [[4.009604, 3.586291, 15.545386], [0.775531, 8.17777, 16.828949], [2.346115, 5.817874, 17.130923], [0.727574, 3.714745, 18.080441], [2.337493, 8.633953, 18.897884], [0.752322, 6.502431, 19.449054], [2.331028, 4.405439, 20.139954], [0.744293, 6.026072, 0.450439], [2.331205, 3.926375, 1.14519], [0.746999, 1.798785, 1.704057], [2.324142, 6.737443, 2.481], [0.754096, 4.659492, 3.495897], [2.363634, 2.287463, 3.737943], [8.752218, 6.834761, 5.037568], [2.38516, 8.368083, 14.766265], [0.79993, 6.207378, 14.266747], [2.395974, 4.126353, 13.443887], [0.805031, 9.079578, 12.71228], [2.386719, 6.929301, 12.055486], [0.802408, 4.819013, 11.339599], [2.388482, 2.696568, 10.602718], [0.802867, 7.64132, 9.938198], [2.387403, 5.521687, 9.202259], [0.801707, 3.408786, 8.485682], [2.386379, 1.262813, 7.831196], [0.805815, 6.214666, 7.087676], [2.375411, 4.138326, 6.292289], [0.783686, 1.991181, 5.754816], [7.175059, 3.585653, 15.550561], [3.946311, 8.180647, 16.8275], [5.516384, 5.81845, 17.130235], [3.900556, 3.71448, 18.074517], [5.511327, 8.634087, 18.8977], [3.923869, 6.501929, 19.435985], [5.503745, 4.405588, 20.138976], [3.917513, 6.023162, 0.430342], [5.517695, 3.92656, 1.144274], [3.924022, 1.799209, 1.678667], [5.481557, 6.737642, 2.47941], [3.931955, 4.621878, 3.43942], [5.525826, 2.287125, 3.737883], [2.39689, 6.82286, 5.009953], [5.554854, 8.36818, 14.766295], [3.968989, 6.207698, 14.26787], [5.565621, 4.126349, 13.443647], [3.974152, 9.079116, 12.711865], [5.556269, 6.929341, 12.055483], [3.971641, 4.819817, 11.339263], [5.557113, 2.696557, 10.602532], [3.972492, 7.64067, 9.937826], [5.555533, 5.521904, 9.202202], [3.970843, 3.408557, 8.49232], [5.559431, 1.26295, 7.829958], [3.977432, 6.212148, 7.088468], [5.559083, 4.137954, 6.292066], [3.966995, 1.98387, 5.778292], [0.844152, 3.585253, 15.551116], [7.116886, 8.179363, 16.828845], [8.68453, 5.817494, 17.139552], [7.075125, 3.714969, 18.079721], [8.677676, 8.63332, 18.904924], [7.095742, 6.502496, 19.448374], [8.671038, 4.410176, 20.160212], [7.091241, 6.026116, 0.450137], [8.677907, 3.934393, 1.169962], [7.099927, 1.798986, 1.702109], [8.655458, 6.742102, 2.502625], [7.108846, 4.657723, 3.492128], [8.697167, 2.331464, 3.731169], [5.600454, 6.82209, 5.008047], [8.723311, 8.369758, 14.766297], [7.138178, 6.207363, 14.267331], [8.734179, 4.127208, 13.447206], [7.14325, 9.079423, 12.71222], [8.724603, 6.929407, 12.055397], [7.14087, 4.819124, 11.339597], [8.726054, 2.697194, 10.601236], [7.141717, 7.641252, 9.937964], [8.724592, 5.522935, 9.20174], [7.140175, 3.408829, 8.485474], [8.72558, 1.271395, 7.820648], [7.148615, 6.214608, 7.087516], [8.720126, 4.147612, 6.28363], [7.151713, 1.991072, 5.752279]]}, "relaxed_by_dft_angstrom": {"symbols": ["W", "W", "W", "W", "W", "W", "W", "W", "W", "W", "W", "W", "W", "W", "W", "W", "W", "W", "W", "W", "W", "W", "W", "W", "W", "W", "W", "W", "W", "W", "W", "W", "W", "W", "W", "W", "W", "W", "W", "W", "W", "W", "W", "W", "W", "W", "W", "W", "W", "W", "W", "W", "W", "W", "W", "W", "W", "W", "W", "W", "W", "W", "W", "W", "W", "W", "W", "W", "Ru", "W", "W", "W", "W", "W", "W", "W", "W", "W", "W", "W", "W", "W", "W", "W"], "cell": [[9.5064, 0.0, 0.0], [0.0, 7.085652, 0.0], [0.0, 3.306638, 20.520443]], "positions": [[4.175321, 3.578224, 15.574938], [0.724101, 8.173003, 16.818023], [2.26769, 5.855961, 17.135748], [0.552544, 3.738824, 18.080075], [2.215221, 8.674352, 18.880832], [0.628575, 6.53855, 19.451686], [2.18742, 4.442585, 20.138326], [0.596385, 6.055502, 0.45012], [2.203672, 3.952226, 1.134968], [0.617081, 1.837057, 1.717923], [2.11584, 6.759804, 2.48565], [0.751178, 4.743612, 4.045732], [2.32963, 2.333447, 3.720929], [8.902294, 6.854151, 5.011652], [2.426275, 8.351275, 14.749121], [0.843901, 6.172841, 14.267021], [2.486625, 4.098026, 13.435862], [0.877616, 9.054564, 12.705472], [2.457093, 6.900764, 12.050561], [0.87494, 4.792603, 11.334322], [2.467944, 2.668635, 10.599436], [0.880994, 7.612862, 9.932919], [2.465405, 5.492385, 9.19753], [0.880046, 3.379931, 8.484954], [2.468918, 1.235207, 7.825727], [0.900039, 6.178404, 7.067726], [2.447588, 4.097939, 6.298128], [0.857774, 1.934959, 5.76452], [7.353289, 3.576046, 15.575706], [3.891826, 8.174361, 16.817343], [5.435933, 5.855228, 17.132638], [3.721408, 3.742487, 18.068227], [5.383006, 8.675484, 18.87881], [3.798997, 6.5363, 19.432997], [5.362717, 4.444029, 20.131579], [3.768983, 6.058614, 0.424139], [5.392309, 3.967113, 1.128515], [3.800132, 1.825874, 1.672822], [5.295161, 6.778121, 2.472725], [3.856056, 4.647121, 3.389771], [5.486659, 2.337162, 3.722833], [2.605208, 6.838038, 4.981323], [5.596622, 8.352779, 14.75368], [4.013162, 6.178467, 14.264378], [5.657272, 4.098099, 13.435853], [4.047086, 9.056721, 12.705261], [5.625057, 6.902383, 12.053433], [4.042293, 4.796444, 11.336192], [5.63547, 2.669135, 10.596193], [4.051742, 7.612663, 9.931521], [5.632398, 5.497097, 9.199984], [4.049996, 3.384927, 8.490168], [5.647312, 1.238089, 7.815894], [4.074165, 6.182452, 7.081931], [5.628592, 4.10275, 6.29635], [4.031742, 1.946186, 5.777105], [1.012226, 3.581898, 15.580982], [7.062409, 8.169691, 16.819739], [8.608665, 5.856656, 17.136714], [6.894428, 3.741913, 18.070729], [8.553795, 8.675168, 18.88826], [6.969794, 6.537836, 19.447253], [8.531014, 4.450524, 20.145448], [6.943175, 6.057026, 0.439474], [8.559454, 3.984807, 1.155075], [6.980309, 1.841281, 1.695146], [8.442081, 6.785106, 2.476065], [7.070696, 4.653156, 3.448366], [8.681247, 2.447726, 3.726671], [5.781159, 6.787352, 4.974545], [8.766003, 8.350783, 14.750248], [7.182317, 6.173782, 14.268698], [8.825679, 4.098361, 13.435774], [7.216871, 9.054822, 12.706548], [8.794133, 6.900349, 12.048803], [7.212912, 4.794568, 11.338524], [8.802814, 2.670987, 10.597682], [7.220489, 7.612828, 9.932659], [8.803599, 5.493739, 9.192906], [7.21543, 3.380142, 8.48404], [8.804171, 1.245061, 7.814948], [7.248953, 6.183066, 7.084992], [8.778462, 4.100268, 6.299304], [7.216506, 1.940696, 5.727883]]}}, {"cell": "Σ5(210) tilt boundary with one Ru", "site": "in place of one W, 0.1 Å from site 4, 12 neighbours at 2.49–3.20 Å and the next at 4.04", "energy_from_the_grain_eV": -1.616, "k_mesh": [4, 5, 2], "energy_eV": -868842.4578342675, "stress_GPa": [[3.9669, -0.0295, -0.4009], [-0.0295, 5.4599, 0.556], [-0.4009, 0.556, 0.0158]], "total_site_moment_bohr_magnetons": 0.0, "start_made_by": "relaxation in the learned potential PET-OMat", "start_angstrom": {"symbols": ["W", "W", "W", "Ru", "W", "W", "W", "W", "W", "W", "W", "W", "W", "W", "W", "W", "W", "W", "W", "W", "W", "W", "W", "W", "W", "W", "W", "W", "W", "W", "W", "W", "W", "W", "W", "W", "W", "W", "W", "W", "W", "W", "W", "W", "W", "W", "W", "W", "W", "W", "W", "W", "W", "W", "W", "W", "W", "W", "W", "W", "W", "W", "W", "W", "W", "W", "W", "W", "W", "W", "W", "W", "W", "W", "W", "W", "W", "W", "W", "W", "W", "W", "W", "W"], "cell": [[9.5064, 0.0, 0.0], [0.0, 7.085652, 0.0], [0.0, 3.306638, 20.520443]], "positions": [[4.024756, 3.572804, 15.562837], [0.780647, 8.01312, 16.834431], [2.373892, 5.68174, 16.572939], [0.760333, 3.604534, 18.168362], [2.348423, 8.564919, 18.895878], [0.771851, 6.410976, 19.400248], [2.344366, 4.34002, 20.132403], [0.768207, 5.950324, 0.443144], [2.353644, 3.859401, 1.124027], [0.770218, 1.735739, 1.672991], [2.347377, 6.664321, 2.490149], [0.774392, 4.56193, 3.430326], [2.364753, 2.210873, 3.744151], [8.739364, 6.811644, 5.019955], [2.373221, 8.448251, 14.796527], [0.791351, 6.277795, 14.247399], [2.375861, 4.209204, 13.517421], [0.794126, 9.165514, 12.754458], [2.376983, 7.014693, 12.068213], [0.792556, 4.895456, 11.379805], [2.375655, 2.780517, 10.63241], [0.793465, 7.723953, 9.964952], [2.375223, 5.594899, 9.231263], [0.79217, 3.48554, 8.5142], [2.378139, 1.33358, 7.857329], [0.797148, 6.286594, 7.131539], [2.375042, 4.202819, 6.300001], [0.792004, 2.037947, 5.805892], [7.105213, 3.572804, 15.562837], [3.932551, 8.087041, 16.838645], [5.527592, 5.728633, 17.2106], [3.902744, 3.635272, 18.097765], [5.523418, 8.57686, 18.888844], [3.933483, 6.420866, 19.42144], [5.521407, 4.336689, 20.140132], [3.936598, 5.957719, 0.427816], [5.525051, 3.866826, 1.134172], [3.942793, 1.736264, 1.680663], [5.513533, 6.661514, 2.495151], [3.943016, 4.567169, 3.442922], [5.533847, 2.212965, 3.745178], [2.390605, 6.811644, 5.019955], [5.545204, 8.421613, 14.7901], [3.961859, 6.282197, 14.249659], [5.550348, 4.205361, 13.459609], [3.960111, 9.15801, 12.733553], [5.54537, 7.012096, 12.060684], [3.955616, 4.894893, 11.366471], [5.546665, 2.778242, 10.625502], [3.962046, 7.720879, 9.960891], [5.545756, 5.593092, 9.227203], [3.959779, 3.484396, 8.512561], [5.547326, 1.33226, 7.855849], [3.964774, 6.283967, 7.1258], [5.544551, 4.20138, 6.299641], [3.959671, 2.035733, 5.806351], [0.811785, 3.551267, 15.691585], [7.135143, 8.087041, 16.838645], [8.681291, 5.68174, 16.572939], [7.124321, 3.635272, 18.097765], [8.698412, 8.564919, 18.895878], [7.116619, 6.420866, 19.42144], [8.698447, 4.34002, 20.132403], [7.106215, 5.957719, 0.427816], [8.696457, 3.859401, 1.124027], [7.104042, 1.736264, 1.680663], [8.679689, 6.664321, 2.490149], [7.112167, 4.567169, 3.442922], [8.70294, 2.210873, 3.744151], [5.564985, 6.815052, 5.022575], [8.717186, 8.448251, 14.796527], [7.127242, 6.282197, 14.249659], [8.724835, 4.209204, 13.517421], [7.13454, 9.15801, 12.733553], [8.713756, 7.014693, 12.068213], [7.135895, 4.894893, 11.366471], [8.717674, 2.780517, 10.63241], [7.131284, 7.720879, 9.960891], [8.716289, 5.594899, 9.231263], [7.130961, 3.484396, 8.512561], [8.716512, 1.33358, 7.857329], [7.135921, 6.283967, 7.1258], [8.71406, 4.202819, 6.300001], [7.130737, 2.035733, 5.806351]]}, "relaxed_by_dft_angstrom": {"symbols": ["W", "W", "W", "Ru", "W", "W", "W", "W", "W", "W", "W", "W", "W", "W", "W", "W", "W", "W", "W", "W", "W", "W", "W", "W", "W", "W", "W", "W", "W", "W", "W", "W", "W", "W", "W", "W", "W", "W", "W", "W", "W", "W", "W", "W", "W", "W", "W", "W", "W", "W", "W", "W", "W", "W", "W", "W", "W", "W", "W", "W", "W", "W", "W", "W", "W", "W", "W", "W", "W", "W", "W", "W", "W", "W", "W", "W", "W", "W", "W", "W", "W", "W", "W", "W"], "cell": [[9.5064, 0.0, 0.0], [0.0, 7.085652, 0.0], [0.0, 3.306638, 20.520443]], "positions": [[4.039271, 3.582861, 15.560964], [0.770181, 7.99169, 16.830554], [2.394576, 5.668031, 16.48891], [0.726637, 3.583641, 18.15891], [2.312042, 8.530187, 18.895371], [0.728766, 6.387707, 19.42862], [2.294502, 4.316063, 20.129259], [0.713909, 5.925231, 0.445176], [2.303781, 3.828778, 1.127505], [0.721012, 1.696989, 1.679507], [2.258163, 6.636234, 2.486689], [0.741686, 4.535458, 3.423755], [2.343406, 2.200743, 3.752319], [8.827229, 6.821853, 5.009205], [2.385841, 8.49224, 14.793629], [0.805857, 6.316096, 14.251503], [2.391353, 4.229052, 13.502899], [0.814295, 9.18049, 12.747364], [2.399536, 7.034032, 12.069015], [0.818994, 4.919945, 11.372929], [2.403175, 2.800704, 10.629631], [0.82188, 7.743057, 9.962261], [2.402293, 5.615862, 9.228417], [0.820559, 3.506742, 8.512726], [2.41147, 1.35382, 7.858433], [0.845573, 6.304777, 7.125631], [2.399214, 4.223437, 6.298471], [0.817183, 2.054213, 5.810179], [7.155629, 3.580921, 15.54525], [3.921015, 8.07569, 16.854513], [5.505473, 5.675664, 17.233661], [3.864853, 3.599274, 18.118645], [5.482206, 8.537432, 18.904741], [3.894889, 6.390824, 19.434351], [5.469229, 4.303491, 20.159427], [3.880177, 5.925239, 0.440686], [5.477582, 3.836035, 1.148641], [3.888686, 1.699576, 1.693626], [5.423092, 6.629991, 2.510404], [3.909844, 4.529159, 3.443986], [5.517761, 2.202373, 3.751916], [2.513781, 6.81651, 5.003432], [5.55946, 8.467402, 14.801069], [3.974722, 6.326221, 14.257074], [5.570046, 4.234877, 13.473786], [3.981902, 9.175918, 12.736558], [5.568241, 7.02978, 12.068666], [3.983088, 4.918689, 11.367919], [5.572169, 2.801013, 10.631038], [3.990765, 7.742495, 9.964489], [5.571945, 5.614294, 9.224838], [3.988622, 3.507932, 8.511853], [5.581366, 1.355257, 7.860538], [4.013023, 6.308965, 7.138456], [5.567528, 4.222255, 6.293274], [3.987107, 2.055641, 5.81059], [0.821605, 3.545235, 15.666605], [7.124162, 8.053063, 16.854693], [8.680962, 5.666465, 16.497527], [7.034477, 3.584984, 18.110438], [8.666203, 8.539154, 18.887658], [7.073741, 6.384789, 19.425452], [8.644027, 4.318748, 20.117952], [7.055647, 5.925239, 0.436628], [8.648423, 3.83201, 1.122699], [7.059777, 1.697216, 1.688705], [8.60062, 6.637818, 2.48844], [7.080397, 4.53026, 3.436963], [8.685737, 2.201209, 3.749574], [5.661926, 6.819331, 5.019769], [8.728252, 8.487857, 14.795329], [7.145195, 6.323795, 14.253693], [8.748521, 4.229824, 13.496823], [7.153279, 9.173465, 12.732357], [8.739523, 7.033834, 12.067677], [7.158582, 4.918213, 11.367237], [8.742913, 2.800617, 10.628875], [7.15856, 7.741435, 9.963175], [8.742679, 5.616386, 9.227762], [7.15835, 3.507182, 8.511018], [8.750619, 1.353489, 7.859292], [7.184319, 6.307653, 7.136366], [8.734987, 4.224162, 6.299672], [7.155432, 2.055173, 5.809012]]}}, {"cell": "Σ5(210) tilt boundary with one Ru", "site": "in place of one W, 0.1 Å from site 1, 12 neighbours at 2.48–3.19 Å and the next at 4.10", "energy_from_the_grain_eV": -1.525, "k_mesh": [4, 5, 2], "energy_eV": -868842.3602536711, "stress_GPa": [[3.7381, -0.0053, -0.0924], [-0.0053, 5.9432, 0.0903], [-0.0924, 0.0903, 0.454]], "total_site_moment_bohr_magnetons": 0.0, "start_made_by": "relaxation in the learned potential PET-OMat", "start_angstrom": {"symbols": ["W", "W", "W", "W", "W", "W", "W", "W", "W", "W", "W", "W", "W", "W", "W", "W", "W", "W", "W", "W", "W", "W", "W", "W", "W", "W", "W", "W", "Ru", "W", "W", "W", "W", "W", "W", "W", "W", "W", "W", "W", "W", "W", "W", "W", "W", "W", "W", "W", "W", "W", "W", "W", "W", "W", "W", "W", "W", "W", "W", "W", "W", "W", "W", "W", "W", "W", "W", "W", "W", "W", "W", "W", "W", "W", "W", "W", "W", "W", "W", "W", "W", "W", "W", "W"], "cell": [[9.5064, 0.0, 0.0], [0.0, 7.085652, 0.0], [0.0, 3.306638, 20.520443]], "positions": [[4.026443, 3.577157, 15.559188], [0.776252, 8.148446, 16.820029], [2.358791, 5.783233, 17.115585], [0.781883, 3.678366, 18.081193], [2.354617, 8.595918, 18.889382], [0.76927, 6.465592, 19.417734], [2.352606, 4.367906, 20.137887], [0.766526, 5.987907, 0.425856], [2.35625, 3.88844, 1.12917], [0.766, 1.757093, 1.663454], [2.344732, 6.679606, 2.490974], [0.773575, 4.575463, 3.429977], [2.365046, 2.214394, 3.736739], [8.737473, 6.806061, 5.014495], [2.376403, 8.412356, 14.777876], [0.791443, 6.234525, 14.274295], [2.381547, 4.175587, 13.487985], [0.791516, 9.126227, 12.732735], [2.376569, 6.977704, 12.071126], [0.796832, 4.865164, 11.358868], [2.377864, 2.746691, 10.626682], [0.7933, 7.690668, 9.961053], [2.376955, 5.566613, 9.226469], [0.79227, 3.457968, 8.506811], [2.378525, 1.308151, 7.852587], [0.796672, 6.262934, 7.122116], [2.37575, 4.183629, 6.298817], [0.791726, 2.020456, 5.796928], [7.149384, 3.549694, 15.500669], [3.953841, 8.148446, 16.820029], [5.531987, 5.801708, 17.077273], [3.907582, 3.678366, 18.081193], [5.523989, 8.607045, 18.881091], [3.943231, 6.465592, 19.417734], [5.531238, 4.366102, 20.105102], [3.938687, 5.987907, 0.425856], [5.527336, 3.887754, 1.121544], [3.943235, 1.757093, 1.663454], [5.517997, 6.67916, 2.483712], [3.944008, 4.575463, 3.429977], [5.535532, 2.21512, 3.7352], [2.396184, 6.8058, 5.019323], [5.556242, 8.400223, 14.777025], [3.960057, 6.234525, 14.274295], [5.559703, 4.169599, 13.477366], [3.965535, 9.126227, 12.732735], [5.545009, 6.970732, 12.077893], [3.957078, 4.865164, 11.358868], [5.546039, 2.746205, 10.624579], [3.962429, 7.690668, 9.961053], [5.546071, 5.566997, 9.226129], [3.960868, 3.457968, 8.506811], [5.547734, 1.307591, 7.851782], [3.966423, 6.262934, 7.122116], [5.545071, 4.183854, 6.298255], [3.961081, 2.020456, 5.796928], [0.765926, 3.577157, 15.559188], [7.118246, 8.101299, 16.827908], [8.691996, 5.801708, 17.077273], [7.097932, 3.668038, 17.964301], [8.691646, 8.607045, 18.881091], [7.10945, 6.455971, 19.408913], [8.680375, 4.366102, 20.105102], [7.105806, 5.993118, 0.409232], [8.691565, 3.887754, 1.121544], [7.107817, 1.757518, 1.659962], [8.677868, 6.67916, 2.483712], [7.111991, 4.576277, 3.424035], [8.70096, 2.21512, 3.7352], [5.561296, 6.806061, 5.014495], [8.702965, 8.400223, 14.777025], [7.12895, 6.225773, 14.277354], [8.709792, 4.169599, 13.477366], [7.131725, 9.117673, 12.724295], [8.71453, 6.970732, 12.077893], [7.130155, 4.862011, 11.366571], [8.71609, 2.746205, 10.624579], [7.131064, 7.687539, 9.962095], [8.71424, 5.566997, 9.226129], [7.129769, 3.457169, 8.508794], [8.715716, 1.307591, 7.851782], [7.134747, 6.26196, 7.119441], [8.71283, 4.183854, 6.298255], [7.129603, 2.019138, 5.797204]]}, "relaxed_by_dft_angstrom": {"symbols": ["W", "W", "W", "W", "W", "W", "W", "W", "W", "W", "W", "W", "W", "W", "W", "W", "W", "W", "W", "W", "W", "W", "W", "W", "W", "W", "W", "W", "Ru", "W", "W", "W", "W", "W", "W", "W", "W", "W", "W", "W", "W", "W", "W", "W", "W", "W", "W", "W", "W", "W", "W", "W", "W", "W", "W", "W", "W", "W", "W", "W", "W", "W", "W", "W", "W", "W", "W", "W", "W", "W", "W", "W", "W", "W", "W", "W", "W", "W", "W", "W", "W", "W", "W", "W"], "cell": [[9.5064, 0.0, 0.0], [0.0, 7.085652, 0.0], [0.0, 3.306638, 20.520443]], "positions": [[4.033737, 3.57899, 15.55188], [0.774179, 8.153782, 16.822156], [2.358651, 5.789171, 17.117787], [0.778332, 3.679578, 18.080622], [2.352402, 8.593009, 18.892484], [0.768554, 6.465587, 19.422644], [2.349519, 4.362155, 20.133563], [0.762231, 5.984644, 0.427273], [2.352402, 3.883502, 1.132551], [0.764257, 1.752754, 1.664204], [2.335179, 6.675594, 2.493284], [0.770499, 4.566906, 3.427763], [2.364717, 2.209782, 3.73955], [8.752189, 6.804293, 5.013877], [2.377694, 8.416373, 14.775735], [0.792683, 6.236451, 14.283719], [2.38193, 4.17046, 13.480326], [0.789071, 9.124631, 12.732577], [2.378564, 6.977828, 12.070817], [0.797542, 4.866887, 11.358005], [2.37968, 2.747455, 10.624996], [0.796039, 7.690326, 9.961196], [2.379629, 5.567807, 9.224282], [0.797137, 3.459462, 8.504271], [2.381893, 1.308767, 7.855244], [0.802597, 6.262132, 7.122831], [2.378607, 4.180535, 6.302717], [0.795642, 2.019245, 5.797457], [7.123925, 3.567937, 15.478002], [3.952948, 8.157648, 16.823193], [5.534341, 5.809932, 17.090602], [3.906079, 3.680949, 18.077502], [5.520944, 8.602625, 18.885371], [3.938063, 6.466069, 19.421725], [5.528226, 4.366947, 20.100251], [3.934803, 5.985748, 0.426335], [5.52309, 3.884615, 1.125274], [3.938963, 1.752738, 1.663646], [5.511435, 6.673767, 2.486243], [3.941288, 4.568096, 3.427244], [5.535007, 2.208644, 3.737513], [2.408241, 6.806641, 5.020146], [5.563017, 8.414617, 14.782529], [3.956649, 6.234481, 14.284588], [5.555027, 4.166918, 13.458756], [3.969295, 9.123089, 12.731644], [5.549909, 6.969999, 12.080935], [3.959693, 4.867063, 11.357521], [5.548984, 2.74433, 10.619925], [3.964653, 7.690169, 9.960886], [5.549056, 5.568134, 9.223901], [3.962718, 3.459579, 8.504303], [5.551063, 1.307317, 7.850981], [3.970706, 6.262398, 7.124227], [5.548241, 4.183863, 6.297502], [3.964232, 2.020523, 5.797809], [0.765197, 3.572858, 15.551491], [7.118642, 8.097932, 16.847648], [8.68884, 5.805958, 17.091389], [7.100755, 3.666336, 17.956184], [8.692769, 8.600903, 18.886163], [7.106141, 6.457688, 19.41912], [8.676318, 4.366158, 20.10201], [7.10155, 5.996093, 0.410677], [8.686881, 3.88402, 1.124968], [7.104638, 1.752898, 1.659589], [8.668719, 6.673673, 2.485395], [7.108833, 4.57075, 3.414619], [8.700219, 2.209241, 3.737588], [5.563671, 6.804423, 5.014964], [8.693233, 8.422356, 14.783758], [7.129386, 6.246899, 14.270645], [8.712395, 4.169684, 13.468592], [7.132273, 9.116611, 12.718201], [8.714525, 6.971127, 12.082415], [7.133073, 4.861677, 11.362569], [8.717568, 2.745086, 10.62155], [7.133879, 7.686689, 9.961619], [8.717711, 5.568345, 9.223953], [7.133619, 3.458735, 8.505263], [8.719795, 1.307415, 7.850777], [7.139942, 6.261936, 7.116495], [8.715868, 4.183697, 6.297069], [7.132864, 2.019308, 5.797662]]}}], "run_times": ["r²SCAN equation of state in the DFT code (1 atoms): 12 s on 16 vCPUs (Intel Xeon).", "vibrations with the learned potential PET-OMat (128 atoms): 84 s on 16 vCPUs (AMD EPYC).", "search for sites, and vibrations, with the learned potential PET-OMat, 4 runs (84 to 128 atoms): 141 to 276 s each on 16 vCPUs (AMD EPYC, Intel Xeon).", "r²SCAN relaxation, 10 runs (84 to 128 atoms): 60 to 2,313 s each on 16 vCPUs (AMD EPYC, Intel Xeon).", "search for the boundary's structure with the learned potential PET-OMat, 3 runs (84 to 108 atoms): 39 to 58 s each on 16 vCPUs (AMD EPYC, Intel Xeon).", "r²SCAN relaxation, 4 runs (96 atoms): 114 to 434 s each on 60 vCPUs (AMD EPYC)."]}